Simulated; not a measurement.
{"material": "Ti in Ag at 450 K", "family": "solutes at the grain boundaries of a chip's metals", "design": {"metal": "Ag", "solute": "Ti", "kelvin": 450}, "subject": "A solute's segregation to high-angle grain boundaries of a metal", "method": "The DFT code: r²SCAN with PAW at 420 eV and Gaussian smearing of 0.2 eV, extrapolated to none, with spin where the host is Ni, and a starting spin on solutes that may keep one. One solute lies in a cube of 108 atoms, or at one of three high-angle boundaries in a periodic bicrystal of 88 to 100. The learned potential PET-OMat (or PET-MAD, for O and F in Ni) picks up to four sites at each, and DFT relaxes them. The boundaries' widths, the harmonic vibrations and the thermal expansion come from such a potential. White and Coghlan's isotherm combines the sites. Each energy is corrected, from DFT's stress, for the strain that the cell would release if the grain could swell or the boundary widen. The boundary's stiffness is the potential's.", "check_against_measurements": {"summary": "Fourteen pairs, eleven in Cu or Ni and one each in Al, Pt and Nb, were compared with tracer diffusion, Auger spectra, microanalysis and boundary energies (among them Divinski and co-workers' on Ag, Bi, Ge and Ni in Cu), whose methods can differ by 0.3 eV, and by 0.9 for Fe in Cu. The change between two solutes, which was tested only in Cu and Ni, was 0.28 eV off, against 0.46 for predicting no change (in Cu alone, 0.27 against 0.34), with 17 of 18 large changes in the right direction, and our values were on average 0.2 eV too strong, and up to 0.5, or 0.7 for Co in Nb, a metal that isn't offered because one of our boundaries in it is unsound. The measured values were about 0.6 of ours, so the error grows with the strength, and none stronger than −1.1 eV was checked outside Fe. In Fe, which isn't offered, ten pairs did worse than predicting no change (0.55 against 0.35). Six more pairs, whose measurements are probably only bounds, came out 0.2 to 0.7 eV stronger than those, and nothing checks a solute in Ag, the deepest site or the added volume. The clean boundaries' energies, which the reports print, failed a check against hot metals (0.92 J/m² in Cu, against 0.63).", "properties": {"free energy of segregation to the boundaries": {"bar": "missed, with an error in a change of 0.28 eV on the fourteen pairs that we picked after seeing the measurements and before calculating, which is just at the bar and beats the 0.46 of predicting no change, and of 0.47 eV, with 12 of 18 large changes in the right direction, under the rules as first written, where predicting no change gives 0.39", "least_change_taken_as_resolved": "0.55 eV"}}, "failed": {"a clean boundary's energy": "an error in a change of 0.60 in the logarithm, against a bar of 0.30 and 0.50 for predicting no change"}}, "limits": "Three ordered boundaries stand for a polycrystal's. The sites fill independently, so solutes neither attract nor repel one another, beyond their own images 7 to 10 Å away. Whether the solute would dissolve or precipitate isn't tested. A site is set aside if the boundary rebuilds around it and stays so without the solute. In the small cell one grain can slide about 1 Å towards a solute. Such sites are kept, and their number is rough. A solute with no preference comes out near −0.05 eV, since the sites that are counted can make several monolayers. A solute with spin starts from one state in each cell, and no lower one is sought. In test cells of non-magnetic metals, of which only Cu's had a grain boundary, other starts lowered none by more than 0.13 eV, except Co in Au (0.7 eV).", "values": [{"property": "volume that one dissolved atom adds", "value": 0.4, "unit": "Å³"}, {"property": "free energy of segregation to the boundaries", "value": -0.051, "unit": "eV"}, {"property": "segregation energy at the deepest site that was calculated", "value": -0.08, "unit": "eV"}], "free_energy_of_segregation_eV_by_kelvin": {"400": -0.051, "500": -0.051, "600": -0.053, "700": -0.056, "800": -0.059, "900": -0.063}, "report": "Ag is fcc here, with a = 4.105 Å and a bulk modulus of 102 GPa.\nIn the grain, Ti (in place of one Ag, 12 neighbours at 2.90 Å and the next at 4.10, +1.3 µB) changes the volume by +0.40 Å³, or +2% of one Ag atom's. The learned potential PET-OMat relaxed that cell, and r²SCAN relaxed it further.\nThe energy to move one Ti from the grain to each site, without vibrations, so that a negative one attracts it. The learned potential PET-OMat picked and first relaxed these sites, and r²SCAN in the DFT code relaxed them further wherever its forces asked for that. A site's number names a place in that clean boundary, and is the same for every solute in this metal. Its count can take in other sites that are nearly alike.\n  Σ5(210) tilt, clean 0.58 J/m² at 0 K:\n    -0.06 eV, counted as 10.6 sites/nm² (in place of one Ag, 0.0 Å from site 6, 12 neighbours at 2.77–2.98 Å and the next at 4.06, +1.2 µB)\n    -0.04 eV, counted as 10.6 sites/nm² (in place of one Ag, 0.0 Å from site 4, 12 neighbours at 2.80–3.02 Å and the next at 3.93, +1.3 µB)\n    -0.03 eV, counted as 10.6 sites/nm² (in place of one Ag, 0.1 Å from site 2, 11 neighbours at 2.82–3.01 Å and the next at 3.73, +1.4 µB)\n    +0.43 eV, counted as 5.3 sites/nm² (interstitial, 11 neighbours at 2.62–3.23 Å and the next at 4.17, +1.1 µB)\n  Σ9(221) tilt, clean 0.45 J/m² at 0 K:\n    +0.01 eV, counted as 4.0 sites/nm² (in place of one Ag, 0.0 Å from site 10, with like sites only 2.90 Å apart, 12 neighbours at 2.84–2.94 Å and the next at 4.05, +1.4 µB)\n    +0.06 eV, counted as 11.9 sites/nm² (in place of one Ag, 0.0 Å from site 8, with like sites only 2.90 Å apart, 12 neighbours at 2.82–2.93 Å and the next at 4.03, +1.3 µB)\n    +0.09 eV, counted as 7.9 sites/nm² (in place of one Ag, 0.2 Å from site 3, with like sites only 2.90 Å apart, 11 neighbours at 2.72–3.27 Å and the next at 3.83, +1.4 µB)\n  Σ5(100) twist, clean 0.47 J/m² at 0 K:\n    -0.08 eV, counted as 19.0 sites/nm² (in place of one Ag, 0.0 Å from site 3, with like sites only 2.85 Å apart, 12 neighbours at 2.85–3.02 Å and the next at 4.03, +1.3 µB)\n    -0.03 eV, counted as 4.7 sites/nm² (in place of one Ag, 0.0 Å from site 4, 12 neighbours at 2.86–2.92 Å and the next at 4.07, +1.3 µB)\n    +0.06 eV, counted as 19.0 sites/nm² (in place of one Ag, 0.1 Å from site 1, with like sites only 2.71 Å apart, 10 neighbours at 2.67–2.99 Å and the next at 3.48, +1.3 µB)\nTo the three boundaries together, at 450 K and a quarter of a monolayer, the free energy of segregation is -0.05 eV. It would be -0.07 without the vibrations and thermal expansion, which are the learned potential's, on the structures that it relaxed.", "cells": [{"cell": "clean grain", "dft_version": "0.2.0", "k_mesh": [6, 6, 6], "energy_eV": -821225.5032094361, "stress_GPa": [[0.0319, -0.0, 0.0], [-0.0, 0.0319, -0.0], [0.0, -0.0, 0.0319]], "total_site_moment_bohr_magnetons": 0.0, "start_made_by": "the ideal lattice", "start_angstrom": {"symbols": ["Ag", "Ag", "Ag", "Ag", "Ag", "Ag", "Ag", "Ag", "Ag", "Ag", "Ag", "Ag", "Ag", "Ag", "Ag", "Ag", "Ag", "Ag", "Ag", "Ag", "Ag", "Ag", "Ag", "Ag", "Ag", "Ag", "Ag", "Ag", "Ag", "Ag", "Ag", "Ag", "Ag", "Ag", "Ag", "Ag", "Ag", "Ag", "Ag", "Ag", "Ag", "Ag", "Ag", "Ag", "Ag", "Ag", "Ag", "Ag", "Ag", "Ag", "Ag", "Ag", "Ag", "Ag", "Ag", "Ag", "Ag", "Ag", "Ag", "Ag", "Ag", "Ag", "Ag", "Ag", "Ag", "Ag", "Ag", "Ag", "Ag", "Ag", "Ag", "Ag", "Ag", "Ag", "Ag", "Ag", "Ag", "Ag", "Ag", "Ag", "Ag", "Ag", "Ag", "Ag", "Ag", "Ag", "Ag", "Ag", "Ag", "Ag", "Ag", "Ag", "Ag", "Ag", "Ag", "Ag", "Ag", "Ag", "Ag", "Ag", "Ag", "Ag", "Ag", "Ag", "Ag", "Ag", "Ag", "Ag"], "cell": [[12.3144, 0.0, 0.0], [0.0, 12.3144, 0.0], [0.0, 0.0, 12.3144]], "positions": [[0.0, 0.0, 0.0], [0.0, 2.0524, 2.0524], [2.0524, 0.0, 2.0524], [2.0524, 2.0524, 0.0], [0.0, 0.0, 4.1048], [0.0, 2.0524, 6.1572], [2.0524, 0.0, 6.1572], [2.0524, 2.0524, 4.1048], [0.0, 0.0, 8.2096], [0.0, 2.0524, 10.262], [2.0524, 0.0, 10.262], [2.0524, 2.0524, 8.2096], [0.0, 4.1048, 0.0], [0.0, 6.1572, 2.0524], [2.0524, 4.1048, 2.0524], [2.0524, 6.1572, 0.0], [0.0, 4.1048, 4.1048], [0.0, 6.1572, 6.1572], [2.0524, 4.1048, 6.1572], [2.0524, 6.1572, 4.1048], [0.0, 4.1048, 8.2096], [0.0, 6.1572, 10.262], [2.0524, 4.1048, 10.262], [2.0524, 6.1572, 8.2096], [0.0, 8.2096, 0.0], [0.0, 10.262, 2.0524], [2.0524, 8.2096, 2.0524], [2.0524, 10.262, 0.0], [0.0, 8.2096, 4.1048], [0.0, 10.262, 6.1572], [2.0524, 8.2096, 6.1572], [2.0524, 10.262, 4.1048], [0.0, 8.2096, 8.2096], [0.0, 10.262, 10.262], [2.0524, 8.2096, 10.262], [2.0524, 10.262, 8.2096], [4.1048, 0.0, 0.0], [4.1048, 2.0524, 2.0524], [6.1572, 0.0, 2.0524], [6.1572, 2.0524, 0.0], [4.1048, 0.0, 4.1048], [4.1048, 2.0524, 6.1572], [6.1572, 0.0, 6.1572], [6.1572, 2.0524, 4.1048], [4.1048, 0.0, 8.2096], [4.1048, 2.0524, 10.262], [6.1572, 0.0, 10.262], [6.1572, 2.0524, 8.2096], [4.1048, 4.1048, 0.0], [4.1048, 6.1572, 2.0524], [6.1572, 4.1048, 2.0524], [6.1572, 6.1572, 0.0], [4.1048, 4.1048, 4.1048], [4.1048, 6.1572, 6.1572], [6.1572, 4.1048, 6.1572], [6.1572, 6.1572, 4.1048], [4.1048, 4.1048, 8.2096], [4.1048, 6.1572, 10.262], [6.1572, 4.1048, 10.262], [6.1572, 6.1572, 8.2096], [4.1048, 8.2096, 0.0], [4.1048, 10.262, 2.0524], [6.1572, 8.2096, 2.0524], [6.1572, 10.262, 0.0], [4.1048, 8.2096, 4.1048], [4.1048, 10.262, 6.1572], [6.1572, 8.2096, 6.1572], [6.1572, 10.262, 4.1048], [4.1048, 8.2096, 8.2096], [4.1048, 10.262, 10.262], [6.1572, 8.2096, 10.262], [6.1572, 10.262, 8.2096], [8.2096, 0.0, 0.0], [8.2096, 2.0524, 2.0524], [10.262, 0.0, 2.0524], [10.262, 2.0524, 0.0], [8.2096, 0.0, 4.1048], [8.2096, 2.0524, 6.1572], [10.262, 0.0, 6.1572], [10.262, 2.0524, 4.1048], [8.2096, 0.0, 8.2096], [8.2096, 2.0524, 10.262], [10.262, 0.0, 10.262], [10.262, 2.0524, 8.2096], [8.2096, 4.1048, 0.0], [8.2096, 6.1572, 2.0524], [10.262, 4.1048, 2.0524], [10.262, 6.1572, 0.0], [8.2096, 4.1048, 4.1048], [8.2096, 6.1572, 6.1572], [10.262, 4.1048, 6.1572], [10.262, 6.1572, 4.1048], [8.2096, 4.1048, 8.2096], [8.2096, 6.1572, 10.262], [10.262, 4.1048, 10.262], [10.262, 6.1572, 8.2096], [8.2096, 8.2096, 0.0], [8.2096, 10.262, 2.0524], [10.262, 8.2096, 2.0524], [10.262, 10.262, 0.0], [8.2096, 8.2096, 4.1048], [8.2096, 10.262, 6.1572], [10.262, 8.2096, 6.1572], [10.262, 10.262, 4.1048], [8.2096, 8.2096, 8.2096], [8.2096, 10.262, 10.262], [10.262, 8.2096, 10.262], [10.262, 10.262, 8.2096]]}, "relaxed_by_dft_angstrom": {"symbols": ["Ag", "Ag", "Ag", "Ag", "Ag", "Ag", "Ag", "Ag", "Ag", "Ag", "Ag", "Ag", "Ag", "Ag", "Ag", "Ag", "Ag", "Ag", "Ag", "Ag", "Ag", "Ag", "Ag", "Ag", "Ag", "Ag", "Ag", "Ag", "Ag", "Ag", "Ag", "Ag", "Ag", "Ag", "Ag", "Ag", "Ag", "Ag", "Ag", "Ag", "Ag", "Ag", "Ag", "Ag", "Ag", "Ag", "Ag", "Ag", "Ag", "Ag", "Ag", "Ag", "Ag", "Ag", "Ag", "Ag", "Ag", "Ag", "Ag", "Ag", "Ag", "Ag", "Ag", "Ag", "Ag", "Ag", "Ag", "Ag", "Ag", "Ag", "Ag", "Ag", "Ag", "Ag", "Ag", "Ag", "Ag", "Ag", "Ag", "Ag", "Ag", "Ag", "Ag", "Ag", "Ag", "Ag", "Ag", "Ag", "Ag", "Ag", "Ag", "Ag", "Ag", "Ag", "Ag", "Ag", "Ag", "Ag", "Ag", "Ag", "Ag", "Ag", "Ag", "Ag", "Ag", "Ag", "Ag", "Ag"], "cell": [[12.3144, 0.0, 0.0], [0.0, 12.3144, 0.0], [0.0, 0.0, 12.3144]], "positions": [[0.0, 0.0, 0.0], [0.0, 2.0524, 2.0524], [2.0524, 0.0, 2.0524], [2.0524, 2.0524, 0.0], [0.0, 0.0, 4.1048], [0.0, 2.0524, 6.1572], [2.0524, 0.0, 6.1572], [2.0524, 2.0524, 4.1048], [0.0, 0.0, 8.2096], [0.0, 2.0524, 10.262], [2.0524, 0.0, 10.262], [2.0524, 2.0524, 8.2096], [0.0, 4.1048, 0.0], [0.0, 6.1572, 2.0524], [2.0524, 4.1048, 2.0524], [2.0524, 6.1572, 0.0], [0.0, 4.1048, 4.1048], [0.0, 6.1572, 6.1572], [2.0524, 4.1048, 6.1572], [2.0524, 6.1572, 4.1048], [0.0, 4.1048, 8.2096], [0.0, 6.1572, 10.262], [2.0524, 4.1048, 10.262], [2.0524, 6.1572, 8.2096], [0.0, 8.2096, 0.0], [0.0, 10.262, 2.0524], [2.0524, 8.2096, 2.0524], [2.0524, 10.262, 0.0], [0.0, 8.2096, 4.1048], [0.0, 10.262, 6.1572], [2.0524, 8.2096, 6.1572], [2.0524, 10.262, 4.1048], [0.0, 8.2096, 8.2096], [0.0, 10.262, 10.262], [2.0524, 8.2096, 10.262], [2.0524, 10.262, 8.2096], [4.1048, 0.0, 0.0], [4.1048, 2.0524, 2.0524], [6.1572, 0.0, 2.0524], [6.1572, 2.0524, 0.0], [4.1048, 0.0, 4.1048], [4.1048, 2.0524, 6.1572], [6.1572, 0.0, 6.1572], [6.1572, 2.0524, 4.1048], [4.1048, 0.0, 8.2096], [4.1048, 2.0524, 10.262], [6.1572, 0.0, 10.262], [6.1572, 2.0524, 8.2096], [4.1048, 4.1048, 0.0], [4.1048, 6.1572, 2.0524], [6.1572, 4.1048, 2.0524], [6.1572, 6.1572, 0.0], [4.1048, 4.1048, 4.1048], [4.1048, 6.1572, 6.1572], [6.1572, 4.1048, 6.1572], [6.1572, 6.1572, 4.1048], [4.1048, 4.1048, 8.2096], [4.1048, 6.1572, 10.262], [6.1572, 4.1048, 10.262], [6.1572, 6.1572, 8.2096], [4.1048, 8.2096, 0.0], [4.1048, 10.262, 2.0524], [6.1572, 8.2096, 2.0524], [6.1572, 10.262, 0.0], [4.1048, 8.2096, 4.1048], [4.1048, 10.262, 6.1572], [6.1572, 8.2096, 6.1572], [6.1572, 10.262, 4.1048], [4.1048, 8.2096, 8.2096], [4.1048, 10.262, 10.262], [6.1572, 8.2096, 10.262], [6.1572, 10.262, 8.2096], [8.2096, 0.0, 0.0], [8.2096, 2.0524, 2.0524], [10.262, 0.0, 2.0524], [10.262, 2.0524, 0.0], [8.2096, 0.0, 4.1048], [8.2096, 2.0524, 6.1572], [10.262, 0.0, 6.1572], [10.262, 2.0524, 4.1048], [8.2096, 0.0, 8.2096], [8.2096, 2.0524, 10.262], [10.262, 0.0, 10.262], [10.262, 2.0524, 8.2096], [8.2096, 4.1048, 0.0], [8.2096, 6.1572, 2.0524], [10.262, 4.1048, 2.0524], [10.262, 6.1572, 0.0], [8.2096, 4.1048, 4.1048], [8.2096, 6.1572, 6.1572], [10.262, 4.1048, 6.1572], [10.262, 6.1572, 4.1048], [8.2096, 4.1048, 8.2096], [8.2096, 6.1572, 10.262], [10.262, 4.1048, 10.262], [10.262, 6.1572, 8.2096], [8.2096, 8.2096, 0.0], [8.2096, 10.262, 2.0524], [10.262, 8.2096, 2.0524], [10.262, 10.262, 0.0], [8.2096, 8.2096, 4.1048], [8.2096, 10.262, 6.1572], [10.262, 8.2096, 6.1572], [10.262, 10.262, 4.1048], [8.2096, 8.2096, 8.2096], [8.2096, 10.262, 10.262], [10.262, 8.2096, 10.262], [10.262, 10.262, 8.2096]]}}, {"cell": "grain with one Ti", "site": "in place of one Ag, 12 neighbours at 2.90 Å and the next at 4.10, +1.3 µB", "energy_from_the_grain_eV": 0.0, "dft_version": "0.2.0", "k_mesh": [6, 6, 6], "energy_eV": -816125.2811098367, "stress_GPa": [[0.01, 0.0, -0.0], [0.0, 0.01, -0.0], [-0.0, -0.0, 0.01]], "total_site_moment_bohr_magnetons": 1.54, "start_made_by": "relaxation in the learned potential PET-OMat", "start_angstrom": {"symbols": ["Ti", "Ag", "Ag", "Ag", "Ag", "Ag", "Ag", "Ag", "Ag", "Ag", "Ag", "Ag", "Ag", "Ag", "Ag", "Ag", "Ag", "Ag", "Ag", "Ag", "Ag", "Ag", "Ag", "Ag", "Ag", "Ag", "Ag", "Ag", "Ag", "Ag", "Ag", "Ag", "Ag", "Ag", "Ag", "Ag", "Ag", "Ag", "Ag", "Ag", "Ag", "Ag", "Ag", "Ag", "Ag", "Ag", "Ag", "Ag", "Ag", "Ag", "Ag", "Ag", "Ag", "Ag", "Ag", "Ag", "Ag", "Ag", "Ag", "Ag", "Ag", "Ag", "Ag", "Ag", "Ag", "Ag", "Ag", "Ag", "Ag", "Ag", "Ag", "Ag", "Ag", "Ag", "Ag", "Ag", "Ag", "Ag", "Ag", "Ag", "Ag", "Ag", "Ag", "Ag", "Ag", "Ag", "Ag", "Ag", "Ag", "Ag", "Ag", "Ag", "Ag", "Ag", "Ag", "Ag", "Ag", "Ag", "Ag", "Ag", "Ag", "Ag", "Ag", "Ag", "Ag", "Ag", "Ag", "Ag"], "cell": [[12.3144, 0.0, 0.0], [0.0, 12.3144, 0.0], [0.0, 0.0, 12.3144]], "positions": [[0.001141, 0.002503, 0.005775], [0.001141, 2.042881, 2.046153], [2.041519, 0.002503, 2.046153], [2.041519, 2.042881, 0.005775], [0.001141, 0.002503, 4.106664], [0.001141, 2.052053, 6.162975], [2.050692, 0.002503, 6.162975], [2.052533, 2.053895, 4.109544], [0.001141, 0.002503, 8.219287], [0.001141, 2.042881, 10.279797], [2.041519, 0.002503, 10.279797], [2.052533, 2.053895, 8.216406], [0.001141, 4.103392, 0.005775], [0.001141, 6.159703, 2.055325], [2.052533, 4.106272, 2.057166], [2.050692, 6.159703, 0.005775], [0.001141, 4.108811, 4.112083], [0.001141, 6.159703, 6.162975], [2.052853, 4.105987, 6.162975], [2.052853, 6.159703, 4.109259], [0.001141, 4.108811, 8.213867], [0.001141, 6.159703, 10.270625], [2.052533, 4.106272, 10.268784], [2.052853, 6.159703, 8.216691], [0.001141, 8.216015, 0.005775], [0.001141, 10.276525, 2.046153], [2.052533, 8.213134, 2.057166], [2.041519, 10.276525, 0.005775], [0.001141, 8.210595, 4.112083], [0.001141, 10.267353, 6.162975], [2.052853, 8.213419, 6.162975], [2.052533, 10.265512, 4.109544], [0.001141, 8.210595, 8.213867], [0.001141, 10.276525, 10.279797], [2.052533, 8.213134, 10.268784], [2.052533, 10.265512, 8.216406], [4.10203, 0.002503, 0.005775], [4.10491, 2.053895, 2.057166], [6.158341, 0.002503, 2.055325], [6.158341, 2.052053, 0.005775], [4.10745, 0.002503, 4.112083], [4.104626, 2.054215, 6.162975], [6.158341, 0.002503, 6.162975], [6.158341, 2.054215, 4.109259], [4.10745, 0.002503, 8.213867], [4.10491, 2.053895, 10.268784], [6.158341, 0.002503, 10.270625], [6.158341, 2.054215, 8.216691], [4.10745, 4.108811, 0.005775], [4.104626, 6.159703, 2.057487], [6.158341, 4.105987, 2.057487], [6.158341, 6.159703, 0.005775], [4.104753, 4.106115, 4.109387], [4.104858, 6.159703, 6.162975], [6.158341, 4.10622, 6.162975], [6.158341, 6.159703, 4.109492], [4.104753, 4.106115, 8.216563], [4.104626, 6.159703, 10.268463], [6.158341, 4.105987, 10.268463], [6.158341, 6.159703, 8.216459], [4.10745, 8.210595, 0.005775], [4.10491, 10.265512, 2.057166], [6.158341, 8.213419, 2.057487], [6.158341, 10.267353, 0.005775], [4.104753, 8.213292, 4.109387], [4.104626, 10.265191, 6.162975], [6.158341, 8.213187, 6.162975], [6.158341, 10.265191, 4.109259], [4.104753, 8.213292, 8.216563], [4.10491, 10.265512, 10.268784], [6.158341, 8.213419, 10.268463], [6.158341, 10.265191, 8.216691], [8.214653, 0.002503, 0.005775], [8.211773, 2.053895, 2.057166], [10.275164, 0.002503, 2.046153], [10.275164, 2.042881, 0.005775], [8.209233, 0.002503, 4.112083], [8.212057, 2.054215, 6.162975], [10.265991, 0.002503, 6.162975], [10.26415, 2.053895, 4.109544], [8.209233, 0.002503, 8.213867], [8.211773, 2.053895, 10.268784], [10.275164, 0.002503, 10.279797], [10.26415, 2.053895, 8.216406], [8.209233, 4.108811, 0.005775], [8.212057, 6.159703, 2.057487], [10.26415, 4.106272, 2.057166], [10.265991, 6.159703, 0.005775], [8.21193, 4.106115, 4.109387], [8.211825, 6.159703, 6.162975], [10.26383, 4.105987, 6.162975], [10.26383, 6.159703, 4.109259], [8.21193, 4.106115, 8.216563], [8.212057, 6.159703, 10.268463], [10.26415, 4.106272, 10.268784], [10.26383, 6.159703, 8.216691], [8.209233, 8.210595, 0.005775], [8.211773, 10.265512, 2.057166], [10.26415, 8.213134, 2.057166], [10.275164, 10.276525, 0.005775], [8.21193, 8.213292, 4.109387], [8.212057, 10.265191, 6.162975], [10.26383, 8.213419, 6.162975], [10.26415, 10.265512, 4.109544], [8.21193, 8.213292, 8.216563], [8.211773, 10.265512, 10.268784], [10.26415, 8.213134, 10.268784], [10.26415, 10.265512, 8.216406]]}, "relaxed_by_dft_angstrom": {"symbols": ["Ti", "Ag", "Ag", "Ag", "Ag", "Ag", "Ag", "Ag", "Ag", "Ag", "Ag", "Ag", "Ag", "Ag", "Ag", "Ag", "Ag", "Ag", "Ag", "Ag", "Ag", "Ag", "Ag", "Ag", "Ag", "Ag", "Ag", "Ag", "Ag", "Ag", "Ag", "Ag", "Ag", "Ag", "Ag", "Ag", "Ag", "Ag", "Ag", "Ag", "Ag", "Ag", "Ag", "Ag", "Ag", "Ag", "Ag", "Ag", "Ag", "Ag", "Ag", "Ag", "Ag", "Ag", "Ag", "Ag", "Ag", "Ag", "Ag", "Ag", "Ag", "Ag", "Ag", "Ag", "Ag", "Ag", "Ag", "Ag", "Ag", "Ag", "Ag", "Ag", "Ag", "Ag", "Ag", "Ag", "Ag", "Ag", "Ag", "Ag", "Ag", "Ag", "Ag", "Ag", "Ag", "Ag", "Ag", "Ag", "Ag", "Ag", "Ag", "Ag", "Ag", "Ag", "Ag", "Ag", "Ag", "Ag", "Ag", "Ag", "Ag", "Ag", "Ag", "Ag", "Ag", "Ag", "Ag", "Ag"], "cell": [[12.3144, 0.0, 0.0], [0.0, 12.3144, 0.0], [0.0, 0.0, 12.3144]], "positions": [[0.001141, 0.002503, 0.005775], [0.001141, 2.051655, 2.054927], [2.050293, 0.002503, 2.054927], [2.050293, 2.051655, 0.005775], [0.001141, 0.002503, 4.108187], [0.001141, 2.05359, 6.162975], [2.052228, 0.002503, 6.162975], [2.054026, 2.055388, 4.111577], [0.001141, 0.002503, 8.217763], [0.001141, 2.051655, 10.271023], [2.050293, 0.002503, 10.271023], [2.054026, 2.055388, 8.214373], [0.001141, 4.104915, 0.005775], [0.001141, 6.159703, 2.056862], [2.054026, 4.108305, 2.05866], [2.052228, 6.159703, 0.005775], [0.001141, 4.109597, 4.112869], [0.001141, 6.159703, 6.162975], [2.053706, 4.107517, 6.162975], [2.053706, 6.159703, 4.110789], [0.001141, 4.109597, 8.213081], [0.001141, 6.159703, 10.269088], [2.054026, 4.108305, 10.267291], [2.053706, 6.159703, 8.215161], [0.001141, 8.214491, 0.005775], [0.001141, 10.267751, 2.054927], [2.054026, 8.211101, 2.05866], [2.050293, 10.267751, 0.005775], [0.001141, 8.209809, 4.112869], [0.001141, 10.265816, 6.162975], [2.053706, 8.211889, 6.162975], [2.054026, 10.264019, 4.111577], [0.001141, 8.209809, 8.213081], [0.001141, 10.267751, 10.271023], [2.054026, 8.211101, 10.267291], [2.054026, 10.264019, 8.214373], [4.103553, 0.002503, 0.005775], [4.106943, 2.055388, 2.05866], [6.158341, 0.002503, 2.056862], [6.158341, 2.05359, 0.005775], [4.108236, 0.002503, 4.112869], [4.106156, 2.055068, 6.162975], [6.158341, 0.002503, 6.162975], [6.158341, 2.055068, 4.110789], [4.108236, 0.002503, 8.213081], [4.106943, 2.055388, 10.267291], [6.158341, 0.002503, 10.269088], [6.158341, 2.055068, 8.215161], [4.108236, 4.109597, 0.005775], [4.106156, 6.159703, 2.05834], [6.158341, 4.107517, 2.05834], [6.158341, 6.159703, 0.005775], [4.10617, 4.107532, 4.110804], [4.105682, 6.159703, 6.162975], [6.158341, 4.107044, 6.162975], [6.158341, 6.159703, 4.110316], [4.10617, 4.107532, 8.215146], [4.106156, 6.159703, 10.26761], [6.158341, 4.107517, 10.26761], [6.158341, 6.159703, 8.215634], [4.108236, 8.209809, 0.005775], [4.106943, 10.264019, 2.05866], [6.158341, 8.211889, 2.05834], [6.158341, 10.265816, 0.005775], [4.10617, 8.211874, 4.110804], [4.106156, 10.264338, 6.162975], [6.158341, 8.212362, 6.162975], [6.158341, 10.264338, 4.110789], [4.10617, 8.211874, 8.215146], [4.106943, 10.264019, 10.267291], [6.158341, 8.211889, 10.26761], [6.158341, 10.264338, 8.215161], [8.213129, 0.002503, 0.005775], [8.209739, 2.055388, 2.05866], [10.26639, 0.002503, 2.054927], [10.26639, 2.051655, 0.005775], [8.208447, 0.002503, 4.112869], [8.210527, 2.055068, 6.162975], [10.264455, 0.002503, 6.162975], [10.262657, 2.055388, 4.111577], [8.208447, 0.002503, 8.213081], [8.209739, 2.055388, 10.267291], [10.26639, 0.002503, 10.271023], [10.262657, 2.055388, 8.214373], [8.208447, 4.109597, 0.005775], [8.210527, 6.159703, 2.05834], [10.262657, 4.108305, 2.05866], [10.264455, 6.159703, 0.005775], [8.210513, 4.107532, 4.110804], [8.211001, 6.159703, 6.162975], [10.262977, 4.107517, 6.162975], [10.262977, 6.159703, 4.110789], [8.210513, 4.107532, 8.215146], [8.210527, 6.159703, 10.26761], [10.262657, 4.108305, 10.267291], [10.262977, 6.159703, 8.215161], [8.208447, 8.209809, 0.005775], [8.209739, 10.264019, 2.05866], [10.262657, 8.211101, 2.05866], [10.26639, 10.267751, 0.005775], [8.210513, 8.211874, 4.110804], [8.210527, 10.264338, 6.162975], [10.262977, 8.211889, 6.162975], [10.262657, 10.264019, 4.111577], [8.210513, 8.211874, 8.215146], [8.209739, 10.264019, 10.267291], [10.262657, 8.211101, 10.267291], [10.262657, 10.264019, 8.214373]]}}, {"cell": "clean Σ5(210) tilt boundary", "dft_version": "0.2.0", "k_mesh": [4, 4, 2], "energy_eV": -669141.2362920506, "stress_GPa": [[1.3057, 0.0132, -0.051], [0.0132, 1.2014, -0.0034], [-0.051, -0.0034, -0.1308]], "total_site_moment_bohr_magnetons": 0.0, "start_made_by": "relaxation in the learned potential PET-OMat", "start_angstrom": {"symbols": ["Ag", "Ag", "Ag", "Ag", "Ag", "Ag", "Ag", "Ag", "Ag", "Ag", "Ag", "Ag", "Ag", "Ag", "Ag", "Ag", "Ag", "Ag", "Ag", "Ag", "Ag", "Ag", "Ag", "Ag", "Ag", "Ag", "Ag", "Ag", "Ag", "Ag", "Ag", "Ag", "Ag", "Ag", "Ag", "Ag", "Ag", "Ag", "Ag", "Ag", "Ag", "Ag", "Ag", "Ag", "Ag", "Ag", "Ag", "Ag", "Ag", "Ag", "Ag", "Ag", "Ag", "Ag", "Ag", "Ag", "Ag", "Ag", "Ag", "Ag", "Ag", "Ag", "Ag", "Ag", "Ag", "Ag", "Ag", "Ag", "Ag", "Ag", "Ag", "Ag", "Ag", "Ag", "Ag", "Ag", "Ag", "Ag", "Ag", "Ag", "Ag", "Ag", "Ag", "Ag", "Ag", "Ag", "Ag", "Ag"], "cell": [[8.2096, 0.0, 0.0], [0.0, 9.178612, 0.0], [-2.086607, -0.99435, 21.018016]], "positions": [[4.089024, 8.256293, 16.627989], [6.142003, 0.903099, 17.234686], [4.088238, 2.681106, 18.264628], [4.086568, -0.025591, 19.234458], [6.138613, 1.785437, 20.091038], [6.138216, -0.969937, 21.029287], [2.067226, 1.858345, 0.949521], [4.119271, 3.669373, 1.806101], [4.117601, 0.962676, 2.775931], [2.063837, 2.740683, 3.805873], [2.064415, -0.023205, 4.41257], [4.09485, 1.889257, 15.314004], [6.152598, 3.696164, 14.006377], [2.047159, 0.931087, 13.394127], [4.10083, 2.707846, 12.372194], [4.102263, 0.012988, 11.399989], [2.05052, 1.821891, 10.520279], [4.103576, 3.630794, 9.64057], [4.10501, 0.935936, 8.668365], [6.158681, 2.712695, 7.646432], [2.053241, -0.052382, 7.034182], [4.11099, 1.754525, 5.726555], [6.141424, 3.666987, 16.627989], [-0.015197, 5.492405, 17.234686], [6.140638, 7.270412, 18.264628], [6.138968, 4.563715, 19.234458], [-0.018587, 6.374743, 20.091038], [-0.018984, 3.619369, 21.029287], [4.119626, 6.447651, 0.949521], [6.171671, 8.258678, 1.806101], [6.170001, 5.551982, 2.775931], [4.116237, 7.329989, 3.805873], [4.116815, 4.566101, 4.41257], [6.14725, 6.478562, 15.314004], [-0.004602, 8.28547, 14.006377], [4.099559, 5.520393, 13.394127], [6.15323, 7.297152, 12.372194], [6.154663, 4.602294, 11.399989], [4.10292, 6.411197, 10.520279], [6.155976, 8.2201, 9.64057], [6.15741, 5.525242, 8.668365], [0.001481, 7.302001, 7.646432], [4.105641, 4.536924, 7.034182], [6.16339, 6.343831, 5.726555], [-0.015776, 8.256293, 16.627989], [2.037203, 0.903099, 17.234686], [-0.016562, 2.681106, 18.264628], [-0.018232, -0.025591, 19.234458], [2.033813, 1.785437, 20.091038], [2.033416, -0.969937, 21.029287], [6.172026, 1.858345, 0.949521], [0.014471, 3.669373, 1.806101], [0.012801, 0.962676, 2.775931], [6.168637, 2.740683, 3.805873], [6.169215, -0.023205, 4.41257], [-0.00995, 1.889257, 15.314004], [2.047798, 3.696164, 14.006377], [6.151959, 0.931087, 13.394127], [-0.00397, 2.707846, 12.372194], [-0.002537, 0.012988, 11.399989], [6.15532, 1.821891, 10.520279], [-0.001224, 3.630794, 9.64057], [0.00021, 0.935936, 8.668365], [2.053881, 2.712695, 7.646432], [6.158041, -0.052382, 7.034182], [0.00619, 1.754525, 5.726555], [2.036624, 3.666987, 16.627989], [4.089603, 5.492405, 17.234686], [2.035838, 7.270412, 18.264628], [2.034168, 4.563715, 19.234458], [4.086213, 6.374743, 20.091038], [4.085816, 3.619369, 21.029287], [0.014826, 6.447651, 0.949521], [2.066871, 8.258678, 1.806101], [2.065201, 5.551982, 2.775931], [0.011437, 7.329989, 3.805873], [0.012015, 4.566101, 4.41257], [2.04245, 6.478562, 15.314004], [4.100198, 8.28547, 14.006377], [-0.005241, 5.520393, 13.394127], [2.04843, 7.297152, 12.372194], [2.049863, 4.602294, 11.399989], [-0.00188, 6.411197, 10.520279], [2.051176, 8.2201, 9.64057], [2.05261, 5.525242, 8.668365], [4.106281, 7.302001, 7.646432], [0.000841, 4.536924, 7.034182], [2.05859, 6.343831, 5.726555]]}, "relaxed_by_dft_angstrom": {"symbols": ["Ag", "Ag", "Ag", "Ag", "Ag", "Ag", "Ag", "Ag", "Ag", "Ag", "Ag", "Ag", "Ag", "Ag", "Ag", "Ag", "Ag", "Ag", "Ag", "Ag", "Ag", "Ag", "Ag", "Ag", "Ag", "Ag", "Ag", "Ag", "Ag", "Ag", "Ag", "Ag", "Ag", "Ag", "Ag", "Ag", "Ag", "Ag", "Ag", "Ag", "Ag", "Ag", "Ag", "Ag", "Ag", "Ag", "Ag", "Ag", "Ag", "Ag", "Ag", "Ag", "Ag", "Ag", "Ag", "Ag", "Ag", "Ag", "Ag", "Ag", "Ag", "Ag", "Ag", "Ag", "Ag", "Ag", "Ag", "Ag", "Ag", "Ag", "Ag", "Ag", "Ag", "Ag", "Ag", "Ag", "Ag", "Ag", "Ag", "Ag", "Ag", "Ag", "Ag", "Ag", "Ag", "Ag", "Ag", "Ag"], "cell": [[8.2096, 0.0, 0.0], [0.0, 9.178612, 0.0], [-2.086607, -0.99435, 21.018016]], "positions": [[4.089024, 8.256293, 16.627989], [6.142003, 0.903099, 17.234686], [4.088238, 2.681106, 18.264628], [4.086568, -0.025591, 19.234458], [6.138613, 1.785437, 20.091038], [6.138216, -0.969937, 21.029287], [2.067226, 1.858345, 0.949521], [4.119271, 3.669373, 1.806101], [4.117601, 0.962676, 2.775931], [2.063837, 2.740683, 3.805873], [2.064415, -0.023205, 4.41257], [4.09485, 1.889257, 15.314004], [6.152598, 3.696164, 14.006377], [2.047159, 0.931087, 13.394127], [4.10083, 2.707846, 12.372194], [4.102263, 0.012988, 11.399989], [2.05052, 1.821891, 10.520279], [4.103576, 3.630794, 9.64057], [4.10501, 0.935936, 8.668365], [6.158681, 2.712695, 7.646432], [2.053241, -0.052382, 7.034182], [4.11099, 1.754525, 5.726555], [6.141424, 3.666987, 16.627989], [-0.015197, 5.492405, 17.234686], [6.140638, 7.270412, 18.264628], [6.138968, 4.563715, 19.234458], [-0.018587, 6.374743, 20.091038], [-0.018984, 3.619369, 21.029287], [4.119626, 6.447651, 0.949521], [6.171671, 8.258679, 1.806101], [6.170001, 5.551982, 2.775931], [4.116237, 7.329989, 3.805873], [4.116815, 4.566101, 4.41257], [6.14725, 6.478563, 15.314004], [-0.004602, 8.28547, 14.006377], [4.099559, 5.520393, 13.394127], [6.15323, 7.297152, 12.372194], [6.154663, 4.602294, 11.399989], [4.10292, 6.411197, 10.520279], [6.155976, 8.2201, 9.64057], [6.15741, 5.525242, 8.668365], [0.001481, 7.302001, 7.646432], [4.105641, 4.536924, 7.034182], [6.16339, 6.343831, 5.726555], [-0.015776, 8.256293, 16.627989], [2.037203, 0.903099, 17.234686], [-0.016562, 2.681106, 18.264628], [-0.018232, -0.025591, 19.234458], [2.033813, 1.785437, 20.091038], [2.033416, -0.969937, 21.029287], [6.172026, 1.858345, 0.949521], [0.014471, 3.669373, 1.806101], [0.012801, 0.962676, 2.775931], [6.168637, 2.740683, 3.805873], [6.169215, -0.023205, 4.41257], [-0.00995, 1.889257, 15.314004], [2.047798, 3.696164, 14.006377], [6.151959, 0.931087, 13.394127], [-0.00397, 2.707846, 12.372194], [-0.002537, 0.012988, 11.399989], [6.15532, 1.821891, 10.520279], [-0.001224, 3.630794, 9.64057], [0.00021, 0.935936, 8.668365], [2.053881, 2.712695, 7.646432], [6.158041, -0.052382, 7.034182], [0.00619, 1.754525, 5.726555], [2.036624, 3.666987, 16.627989], [4.089603, 5.492405, 17.234686], [2.035838, 7.270412, 18.264628], [2.034168, 4.563715, 19.234458], [4.086213, 6.374743, 20.091038], [4.085816, 3.619369, 21.029287], [0.014826, 6.447651, 0.949521], [2.066871, 8.258679, 1.806101], [2.065201, 5.551982, 2.775931], [0.011437, 7.329989, 3.805873], [0.012015, 4.566101, 4.41257], [2.04245, 6.478563, 15.314004], [4.100198, 8.28547, 14.006377], [-0.005241, 5.520393, 13.394127], [2.04843, 7.297152, 12.372194], [2.049863, 4.602294, 11.399989], [-0.00188, 6.411197, 10.520279], [2.051176, 8.2201, 9.64057], [2.05261, 5.525242, 8.668365], [4.106281, 7.302001, 7.646432], [0.000841, 4.536924, 7.034182], [2.05859, 6.343831, 5.726555]]}}, {"cell": "Σ5(210) tilt boundary with one Ti", "site": "in place of one Ag, 0.0 Å from site 6, 12 neighbours at 2.77–2.98 Å and the next at 4.06, +1.2 µB", "energy_from_the_grain_eV": -0.058, "dft_version": "0.2.0", "k_mesh": [4, 4, 2], "energy_eV": -664041.0721141974, "stress_GPa": [[1.298, 0.0076, -0.0398], [0.0076, 1.2183, 0.0541], [-0.0398, 0.0541, -0.1016]], "total_site_moment_bohr_magnetons": 1.39, "start_made_by": "relaxation in the learned potential PET-OMat", "start_angstrom": {"symbols": ["Ag", "Ag", "Ag", "Ag", "Ag", "Ag", "Ag", "Ag", "Ag", "Ag", "Ag", "Ag", "Ag", "Ag", "Ag", "Ag", "Ag", "Ag", "Ag", "Ag", "Ag", "Ag", "Ag", "Ag", "Ag", "Ag", "Ag", "Ag", "Ag", "Ag", "Ag", "Ag", "Ag", "Ag", "Ag", "Ag", "Ag", "Ag", "Ag", "Ag", "Ag", "Ag", "Ag", "Ag", "Ag", "Ag", "Ag", "Ag", "Ag", "Ag", "Ag", "Ag", "Ag", "Ag", "Ag", "Ag", "Ag", "Ag", "Ag", "Ag", "Ag", "Ag", "Ag", "Ag", "Ag", "Ag", "Ag", "Ag", "Ag", "Ag", "Ag", "Ag", "Ag", "Ti", "Ag", "Ag", "Ag", "Ag", "Ag", "Ag", "Ag", "Ag", "Ag", "Ag", "Ag", "Ag", "Ag", "Ag"], "cell": [[8.2096, 0.0, 0.0], [0.0, 9.178612, 0.0], [-2.086607, -0.99435, 21.018016]], "positions": [[4.086154, 8.249163, 16.638588], [6.143761, 0.895868, 17.24503], [4.086384, 2.674509, 18.274639], [4.085661, -0.027278, 19.237024], [6.138954, 1.77983, 20.101553], [6.145438, -0.979016, 21.046036], [2.065777, 1.846543, 0.962421], [4.119319, 3.66968, 1.81462], [4.105068, 0.953651, 2.775477], [2.063235, 2.738564, 3.811976], [2.064853, -0.023339, 4.415194], [4.095689, 1.885539, 15.326567], [6.153296, 3.702441, 14.016739], [2.047499, 0.93897, 13.401058], [4.102832, 2.713727, 12.379708], [4.103908, 0.018237, 11.406644], [2.052254, 1.828043, 10.525336], [4.103584, 3.635418, 9.642438], [4.106978, 0.939575, 8.673603], [6.159078, 2.717321, 7.65456], [2.053994, -0.046254, 7.050365], [4.117068, 1.764298, 5.727552], [6.137584, 3.659997, 16.638768], [-0.017226, 5.483812, 17.235178], [6.13819, 7.263972, 18.274097], [6.137782, 4.557876, 19.243545], [-0.019933, 6.37712, 20.107256], [-0.020098, 3.622117, 21.036733], [4.106642, 6.457312, 0.954756], [6.170823, 8.258753, 1.80647], [6.170237, 5.555203, 2.780308], [4.098852, 7.34976, 3.770246], [4.106958, 4.585858, 4.413674], [6.145532, 6.480291, 15.324605], [-0.003231, 8.292822, 14.013142], [4.102262, 5.527914, 13.403899], [6.15426, 7.303052, 12.381259], [6.155433, 4.606286, 11.40854], [4.106283, 6.414473, 10.528614], [6.157779, 8.224887, 9.646393], [6.157878, 5.525787, 8.67298], [0.000929, 7.304564, 7.658589], [4.102631, 4.542023, 7.034361], [6.163935, 6.356273, 5.724155], [-0.017376, 8.24953, 16.637252], [2.030874, 0.896647, 17.243403], [-0.018035, 2.678424, 18.278376], [-0.01969, -0.031326, 19.244506], [2.03119, 1.778906, 20.10023], [2.023233, -0.978438, 21.047223], [6.170405, 1.856559, 0.95939], [0.012005, 3.67016, 1.815447], [0.024573, 0.953492, 2.775144], [6.168832, 2.758528, 3.815608], [6.168768, -0.013964, 4.412837], [-0.011101, 1.892782, 15.32117], [2.05135, 3.703832, 14.014948], [6.15471, 0.938552, 13.397389], [-0.002074, 2.716104, 12.378274], [-0.000768, 0.019409, 11.405088], [6.156544, 1.827248, 10.52567], [0.00182, 3.636274, 9.643327], [-0.00035, 0.940606, 8.671827], [2.054398, 2.712609, 7.641043], [6.157869, -0.049655, 7.035875], [0.001891, 1.765181, 5.727316], [2.035274, 3.659894, 16.637655], [4.086468, 5.487034, 17.2466], [2.034777, 7.264452, 18.275714], [2.033068, 4.557517, 19.24227], [4.085563, 6.368402, 20.096329], [4.084229, 3.608128, 21.034759], [0.025183, 6.456965, 0.954627], [2.065969, 8.26885, 1.804606], [2.065308, 5.574862, 2.767612], [0.029547, 7.349827, 3.769585], [0.022043, 4.586422, 4.413853], [2.042844, 6.478808, 15.324096], [4.102211, 8.295624, 14.016552], [-0.004796, 5.526953, 13.404002], [2.051163, 7.300586, 12.383869], [2.052221, 4.607442, 11.404984], [-0.0016, 6.414414, 10.529808], [2.052132, 8.221102, 9.655511], [2.053169, 5.529292, 8.669746], [4.107223, 7.304535, 7.659069], [0.003773, 4.541591, 7.034238], [2.059116, 6.371485, 5.728319]]}, "relaxed_by_dft_angstrom": {"symbols": ["Ag", "Ag", "Ag", "Ag", "Ag", "Ag", "Ag", "Ag", "Ag", "Ag", "Ag", "Ag", "Ag", "Ag", "Ag", "Ag", "Ag", "Ag", "Ag", "Ag", "Ag", "Ag", "Ag", "Ag", "Ag", "Ag", "Ag", "Ag", "Ag", "Ag", "Ag", "Ag", "Ag", "Ag", "Ag", "Ag", "Ag", "Ag", "Ag", "Ag", "Ag", "Ag", "Ag", "Ag", "Ag", "Ag", "Ag", "Ag", "Ag", "Ag", "Ag", "Ag", "Ag", "Ag", "Ag", "Ag", "Ag", "Ag", "Ag", "Ag", "Ag", "Ag", "Ag", "Ag", "Ag", "Ag", "Ag", "Ag", "Ag", "Ag", "Ag", "Ag", "Ag", "Ti", "Ag", "Ag", "Ag", "Ag", "Ag", "Ag", "Ag", "Ag", "Ag", "Ag", "Ag", "Ag", "Ag", "Ag"], "cell": [[8.2096, 0.0, 0.0], [0.0, 9.178612, 0.0], [-2.086607, -0.99435, 21.018016]], "positions": [[4.088411, 8.240925, 16.63141], [6.143184, 0.887525, 17.225828], [4.085846, 2.670509, 18.265119], [4.085351, -0.027194, 19.231156], [6.139313, 1.780413, 20.093021], [6.143595, -0.972447, 21.03856], [2.06677, 1.860704, 0.95603], [4.123866, 3.671099, 1.813006], [4.109767, 0.963415, 2.785808], [2.065591, 2.749892, 3.818768], [2.063354, -0.012303, 4.439455], [4.094317, 1.875577, 15.320484], [6.155571, 3.696932, 14.018974], [2.048618, 0.933514, 13.405607], [4.102709, 2.713492, 12.38246], [4.103404, 0.019453, 11.40754], [2.051747, 1.827578, 10.525635], [4.101439, 3.636158, 9.647848], [4.107472, 0.941826, 8.676739], [6.158043, 2.722093, 7.656548], [2.053566, -0.043765, 7.060506], [4.118543, 1.778276, 5.73571], [6.140039, 3.65068, 16.633503], [-0.01709, 5.475346, 17.219613], [6.137725, 7.260962, 18.265634], [6.13769, 4.558294, 19.238348], [-0.018408, 6.38117, 20.096741], [-0.020673, 3.627327, 21.032788], [4.111245, 6.453731, 0.954922], [6.170501, 8.260964, 1.807903], [6.170406, 5.559608, 2.784579], [4.103434, 7.353027, 3.794845], [4.109672, 4.591023, 4.419307], [6.146293, 6.466535, 15.32028], [-0.000775, 8.287907, 14.013102], [4.102784, 5.520791, 13.413572], [6.154372, 7.301637, 12.383311], [6.155156, 4.606481, 11.407442], [4.105458, 6.414112, 10.533327], [6.156831, 8.225042, 9.651639], [6.157232, 5.526013, 8.676303], [-0.001435, 7.311091, 7.655886], [4.10581, 4.543577, 7.03569], [6.163332, 6.366365, 5.732595], [-0.019563, 8.242708, 16.629122], [2.031956, 0.886557, 17.221121], [-0.017379, 2.674296, 18.27018], [-0.018129, -0.031272, 19.236442], [2.031344, 1.780636, 20.090639], [2.026314, -0.971774, 21.039096], [6.170606, 1.856998, 0.956008], [0.007604, 3.670961, 1.814346], [0.022362, 0.963555, 2.783171], [6.169172, 2.765681, 3.82745], [6.171775, -0.011681, 4.418195], [-0.010843, 1.880041, 15.315962], [2.049199, 3.700122, 14.014746], [6.154919, 0.931089, 13.405323], [-0.002266, 2.715459, 12.378792], [-0.001682, 0.020054, 11.404953], [6.156408, 1.827397, 10.528219], [0.003114, 3.63592, 9.646954], [-0.002188, 0.941359, 8.675143], [2.053439, 2.720269, 7.635082], [6.156511, -0.043394, 7.036546], [-0.000164, 1.778365, 5.734741], [2.033817, 3.651188, 16.629844], [4.0879, 5.475538, 17.230463], [2.035041, 7.261743, 18.262287], [2.033764, 4.557874, 19.23748], [4.083975, 6.370873, 20.090808], [4.084285, 3.608512, 21.029906], [0.019169, 6.453287, 0.952941], [2.065554, 8.272824, 1.819358], [2.064576, 5.5592, 2.771418], [0.026099, 7.35124, 3.793418], [0.020225, 4.58931, 4.421156], [2.042552, 6.464102, 15.320124], [4.100798, 8.289648, 14.016719], [-0.00468, 5.521288, 13.408945], [2.050954, 7.298323, 12.383924], [2.051267, 4.609791, 11.402056], [-0.002794, 6.415792, 10.530003], [2.052628, 8.21989, 9.662295], [2.052893, 5.532544, 8.668601], [4.10807, 7.309467, 7.657515], [0.000136, 4.545628, 7.036805], [2.059424, 6.374519, 5.734004]]}}, {"cell": "Σ5(210) tilt boundary with one Ti", "site": "in place of one Ag, 0.0 Å from site 4, 12 neighbours at 2.80–3.02 Å and the next at 3.93, +1.3 µB", "energy_from_the_grain_eV": -0.038, "dft_version": "0.2.0", "k_mesh": [4, 4, 2], "energy_eV": -664041.0519713496, "stress_GPa": [[1.3462, 0.005, -0.0425], [0.005, 1.1639, -0.0419], [-0.0425, -0.0419, -0.0878]], "total_site_moment_bohr_magnetons": 1.38, "start_made_by": "relaxation in the learned potential PET-OMat", "start_angstrom": {"symbols": ["Ag", "Ag", "Ag", "Ag", "Ag", "Ag", "Ag", "Ag", "Ti", "Ag", "Ag", "Ag", "Ag", "Ag", "Ag", "Ag", "Ag", "Ag", "Ag", "Ag", "Ag", "Ag", "Ag", "Ag", "Ag", "Ag", "Ag", "Ag", "Ag", "Ag", "Ag", "Ag", "Ag", "Ag", "Ag", "Ag", "Ag", "Ag", "Ag", "Ag", "Ag", "Ag", "Ag", "Ag", "Ag", "Ag", "Ag", "Ag", "Ag", "Ag", "Ag", "Ag", "Ag", "Ag", "Ag", "Ag", "Ag", "Ag", "Ag", "Ag", "Ag", "Ag", "Ag", "Ag", "Ag", "Ag", "Ag", "Ag", "Ag", "Ag", "Ag", "Ag", "Ag", "Ag", "Ag", "Ag", "Ag", "Ag", "Ag", "Ag", "Ag", "Ag", "Ag", "Ag", "Ag", "Ag", "Ag", "Ag"], "cell": [[8.2096, 0.0, 0.0], [0.0, 9.178612, 0.0], [-2.086607, -0.99435, 21.018016]], "positions": [[4.086006, 8.241397, 16.639927], [6.141367, 0.886383, 17.241542], [4.084498, 2.663044, 18.272785], [4.088933, -0.047184, 19.246551], [6.139301, 1.766058, 20.093903], [6.13817, -0.996104, 21.038703], [2.073922, 1.828762, 0.969872], [4.119464, 3.629192, 1.824052], [4.119001, 0.920651, 2.773754], [2.086659, 2.71604, 3.787312], [2.07273, -0.025705, 4.414696], [4.093091, 1.890041, 15.321638], [6.15472, 3.71728, 14.013489], [2.048292, 0.954685, 13.398681], [4.102205, 2.733238, 12.376393], [4.101605, 0.038909, 11.410866], [2.047385, 1.849729, 10.52613], [4.103677, 3.660473, 9.643422], [4.104666, 0.969421, 8.681309], [6.147533, 2.749643, 7.648172], [2.054, -0.011881, 7.038081], [4.110653, 1.717997, 5.682893], [6.140714, 3.649912, 16.635566], [-0.016649, 5.475698, 17.246589], [6.139848, 7.251453, 18.277597], [6.13845, 4.541426, 19.244804], [-0.018115, 6.350127, 20.101225], [-0.013891, 3.593285, 21.041217], [4.119725, 6.433936, 0.956774], [6.164205, 8.242337, 1.820117], [6.16956, 5.534528, 2.782008], [4.117343, 7.33404, 3.806569], [4.117716, 4.550491, 4.424707], [6.149163, 6.483635, 15.323649], [-0.002344, 8.307491, 14.015112], [4.102354, 5.543268, 13.398762], [6.153883, 7.324775, 12.376416], [6.153539, 4.629289, 11.405705], [4.103424, 6.439535, 10.523476], [6.156169, 8.251256, 9.642098], [6.161511, 5.560415, 8.671433], [0.000184, 7.341493, 7.624553], [4.102327, 4.583084, 7.044463], [6.15676, 6.355152, 5.729384], [-0.015524, 8.239547, 16.638236], [2.035447, 0.887111, 17.253643], [-0.014025, 2.663695, 18.274269], [-0.01958, -0.047822, 19.245015], [2.034168, 1.75997, 20.105919], [2.033519, -0.982356, 21.051364], [6.165822, 1.828614, 0.971842], [0.014537, 3.649612, 1.811981], [0.014047, 0.944579, 2.784916], [6.147973, 2.716395, 3.789265], [6.163588, -0.025129, 4.415754], [-0.009466, 1.887657, 15.322734], [2.04724, 3.719247, 14.012245], [6.151646, 0.952364, 13.397419], [-0.003287, 2.731734, 12.377667], [-0.002405, 0.038217, 11.404375], [6.158746, 1.849728, 10.525492], [-0.001612, 3.662533, 9.646371], [-0.001165, 0.969958, 8.667174], [2.061748, 2.749103, 7.652054], [6.154229, -0.013009, 7.038387], [0.006633, 1.795913, 5.731003], [2.03554, 3.652692, 16.633456], [4.089748, 5.476263, 17.242747], [2.035982, 7.247803, 18.27085], [2.034995, 4.54004, 19.246816], [4.085843, 6.350289, 20.101662], [4.080818, 3.591757, 21.041369], [0.014608, 6.414827, 0.951601], [2.074086, 8.243255, 1.81822], [2.066839, 5.535979, 2.78182], [0.012114, 7.309212, 3.803369], [0.013978, 4.55272, 4.420073], [2.040408, 6.476633, 15.318426], [4.099659, 8.305438, 14.018238], [-0.006541, 5.544724, 13.391474], [2.049416, 7.322186, 12.374786], [2.051616, 4.629717, 11.405168], [-0.002982, 6.441863, 10.520145], [2.0503, 8.252376, 9.641995], [2.046905, 5.562019, 8.67253], [4.105386, 7.341271, 7.653176], [-0.00043, 4.566474, 7.039146], [2.063909, 6.35739, 5.729282]]}, "relaxed_by_dft_angstrom": {"symbols": ["Ag", "Ag", "Ag", "Ag", "Ag", "Ag", "Ag", "Ag", "Ti", "Ag", "Ag", "Ag", "Ag", "Ag", "Ag", "Ag", "Ag", "Ag", "Ag", "Ag", "Ag", "Ag", "Ag", "Ag", "Ag", "Ag", "Ag", "Ag", "Ag", "Ag", "Ag", "Ag", "Ag", "Ag", "Ag", "Ag", "Ag", "Ag", "Ag", "Ag", "Ag", "Ag", "Ag", "Ag", "Ag", "Ag", "Ag", "Ag", "Ag", "Ag", "Ag", "Ag", "Ag", "Ag", "Ag", "Ag", "Ag", "Ag", "Ag", "Ag", "Ag", "Ag", "Ag", "Ag", "Ag", "Ag", "Ag", "Ag", "Ag", "Ag", "Ag", "Ag", "Ag", "Ag", "Ag", "Ag", "Ag", "Ag", "Ag", "Ag", "Ag", "Ag", "Ag", "Ag", "Ag", "Ag", "Ag", "Ag"], "cell": [[8.2096, 0.0, 0.0], [0.0, 9.178612, 0.0], [-2.086607, -0.99435, 21.018016]], "positions": [[4.083805, 8.227509, 16.635004], [6.141628, 0.870864, 17.223381], [4.085405, 2.657591, 18.262979], [4.088373, -0.046156, 19.240059], [6.138808, 1.76919, 20.084198], [6.136994, -0.990971, 21.033454], [2.070338, 1.838364, 0.964527], [4.119975, 3.640978, 1.809956], [4.117842, 0.945737, 2.804213], [2.063554, 2.719951, 3.807092], [2.061197, -0.038688, 4.42999], [4.093469, 1.876577, 15.318172], [6.154481, 3.714966, 14.014475], [2.04859, 0.945066, 13.410396], [4.101736, 2.731161, 12.379759], [4.100811, 0.038133, 11.415124], [2.050103, 1.85108, 10.53173], [4.102823, 3.661768, 9.642847], [4.103843, 0.97072, 8.686373], [6.150025, 2.757667, 7.653854], [2.053555, -0.002863, 7.044161], [4.110038, 1.746484, 5.712839], [6.140116, 3.638161, 16.629695], [-0.016334, 5.463365, 17.226498], [6.140656, 7.246668, 18.266296], [6.13985, 4.544598, 19.238322], [-0.017665, 6.354822, 20.093544], [-0.016325, 3.598668, 21.033316], [4.118657, 6.437924, 0.956162], [6.160634, 8.248383, 1.818749], [6.168303, 5.532596, 2.780601], [4.117069, 7.321506, 3.819849], [4.117506, 4.529764, 4.419056], [6.146946, 6.466786, 15.320656], [-0.004312, 8.30062, 14.018626], [4.100489, 5.535617, 13.403503], [6.153058, 7.320653, 12.37783], [6.152415, 4.629859, 11.401564], [4.102451, 6.440343, 10.523334], [6.155364, 8.25402, 9.650301], [6.159285, 5.567026, 8.670613], [0.0008, 7.349697, 7.621578], [4.105273, 4.588224, 7.036243], [6.154155, 6.366498, 5.730252], [-0.010943, 8.228681, 16.633417], [2.035857, 0.877432, 17.235333], [-0.015022, 2.658201, 18.263292], [-0.020188, -0.046717, 19.241053], [2.034366, 1.765455, 20.09062], [2.033756, -0.974785, 21.046288], [6.168416, 1.839662, 0.964547], [0.014114, 3.654617, 1.810777], [0.013153, 0.94378, 2.784056], [6.173491, 2.721623, 3.811809], [6.172607, -0.035752, 4.430784], [-0.009022, 1.87897, 15.315817], [2.048153, 3.711045, 14.014828], [6.152325, 0.946784, 13.405095], [-0.003567, 2.729904, 12.380648], [-0.001375, 0.037521, 11.409427], [6.154997, 1.851383, 10.531559], [-0.000756, 3.665045, 9.650574], [-0.000327, 0.971123, 8.679444], [2.059584, 2.75922, 7.653116], [6.155881, -0.003579, 7.044766], [0.008626, 1.797354, 5.742616], [2.036647, 3.642088, 16.629163], [4.089147, 5.464088, 17.229163], [2.034872, 7.245078, 18.26756], [2.034802, 4.544301, 19.240911], [4.086136, 6.355367, 20.095188], [4.083444, 3.599268, 21.031061], [0.013701, 6.425401, 0.953333], [2.074217, 8.247464, 1.816486], [2.068479, 5.533472, 2.781478], [0.011512, 7.311004, 3.806734], [0.014947, 4.562472, 4.425287], [2.040817, 6.458461, 15.318058], [4.101769, 8.298901, 14.020676], [-0.004563, 5.536517, 13.395331], [2.049464, 7.319704, 12.378341], [2.051916, 4.62906, 11.404502], [-0.001869, 6.443637, 10.518786], [2.051459, 8.251738, 9.64834], [2.049467, 5.564586, 8.672696], [4.104465, 7.350459, 7.644434], [-0.001231, 4.574253, 7.039525], [2.068723, 6.366069, 5.731776]]}}, {"cell": "Σ5(210) tilt boundary with one Ti", "site": "in place of one Ag, 0.1 Å from site 2, 11 neighbours at 2.82–3.01 Å and the next at 3.73, +1.4 µB", "energy_from_the_grain_eV": -0.027, "dft_version": "0.2.0", "k_mesh": [4, 4, 2], "energy_eV": -664041.0404849702, "stress_GPa": [[1.2749, 0.0146, -0.0393], [0.0146, 1.1878, -0.0725], [-0.0393, -0.0725, -0.0465]], "total_site_moment_bohr_magnetons": 1.54, "start_made_by": "relaxation in the learned potential PET-OMat", "start_angstrom": {"symbols": ["Ag", "Ag", "Ag", "Ag", "Ag", "Ag", "Ag", "Ag", "Ag", "Ag", "Ag", "Ag", "Ag", "Ag", "Ag", "Ag", "Ag", "Ag", "Ag", "Ag", "Ag", "Ag", "Ag", "Ag", "Ag", "Ag", "Ag", "Ag", "Ag", "Ag", "Ag", "Ag", "Ag", "Ag", "Ag", "Ag", "Ag", "Ag", "Ag", "Ag", "Ag", "Ag", "Ag", "Ag", "Ag", "Ag", "Ag", "Ag", "Ag", "Ag", "Ag", "Ag", "Ag", "Ag", "Ag", "Ag", "Ag", "Ti", "Ag", "Ag", "Ag", "Ag", "Ag", "Ag", "Ag", "Ag", "Ag", "Ag", "Ag", "Ag", "Ag", "Ag", "Ag", "Ag", "Ag", "Ag", "Ag", "Ag", "Ag", "Ag", "Ag", "Ag", "Ag", "Ag", "Ag", "Ag", "Ag", "Ag"], "cell": [[8.2096, 0.0, 0.0], [0.0, 9.178612, 0.0], [-2.086607, -0.99435, 21.018016]], "positions": [[4.071469, 8.272627, 16.631328], [6.141402, 0.910376, 17.195638], [4.091094, 2.689814, 18.262224], [4.089652, -0.013632, 19.238832], [6.138131, 1.793922, 20.08574], [6.137455, -0.960178, 21.037216], [2.065196, 1.868072, 0.955745], [4.118994, 3.676789, 1.809645], [4.117092, 0.968788, 2.784584], [2.063314, 2.743149, 3.814632], [2.064425, -0.022638, 4.421875], [4.137561, 1.863165, 15.271775], [6.154219, 3.64211, 14.004051], [2.048259, 0.923869, 13.408695], [4.098447, 2.69394, 12.379408], [4.101471, 0.008281, 11.410673], [2.05119, 1.822022, 10.525737], [4.103429, 3.632368, 9.649466], [4.102896, 0.937881, 8.678048], [6.158102, 2.716865, 7.66094], [2.052419, -0.051246, 7.043415], [4.112125, 1.755166, 5.736322], [6.140052, 3.683675, 16.62146], [-0.023497, 5.507446, 17.249593], [6.140167, 7.291982, 18.268687], [6.139236, 4.57257, 19.231674], [-0.019492, 6.387945, 20.096297], [-0.020286, 3.62807, 21.030744], [4.119036, 6.45505, 0.953422], [6.171735, 8.264364, 1.812617], [6.17105, 5.554336, 2.780604], [4.116802, 7.331612, 3.810277], [4.116318, 4.567856, 4.421125], [6.147001, 6.527281, 15.324892], [-0.014488, 8.293479, 14.01575], [4.108121, 5.509727, 13.417341], [6.154133, 7.296847, 12.386551], [6.15493, 4.592024, 11.415256], [4.107044, 6.409411, 10.534789], [6.156315, 8.222915, 9.65281], [6.156576, 5.523149, 8.68827], [-0.00516, 7.30435, 7.661112], [4.105339, 4.540439, 7.044485], [6.162513, 6.342313, 5.736124], [0.000139, 8.272869, 16.631823], [2.036282, 0.926156, 17.236772], [-0.020455, 2.689653, 18.26321], [-0.021418, -0.01377, 19.24001], [2.034174, 1.793632, 20.093156], [2.033343, -0.959028, 21.039586], [6.172451, 1.866809, 0.956497], [0.01402, 3.676993, 1.810092], [0.01314, 0.968218, 2.784261], [6.169039, 2.743165, 3.815306], [6.169115, -0.021924, 4.420615], [-0.049327, 1.862346, 15.273401], [2.049045, 3.695148, 14.010934], [6.153887, 0.899356, 13.329881], [0.000342, 2.693974, 12.379814], [-0.00099, 0.008925, 11.411036], [6.155052, 1.814353, 10.548464], [-0.000292, 3.632142, 9.650671], [0.001291, 0.938228, 8.677544], [2.053046, 2.713789, 7.655944], [6.15722, -0.047322, 7.045197], [0.005529, 1.756035, 5.736052], [2.034938, 3.679317, 16.634691], [4.094972, 5.507879, 17.250038], [2.035438, 7.283933, 18.274547], [2.033716, 4.574555, 19.239373], [4.087556, 6.386719, 20.095739], [4.086176, 3.627707, 21.029595], [0.014695, 6.45378, 0.950148], [2.065512, 8.26525, 1.813508], [2.065217, 5.556, 2.78242], [0.010984, 7.331461, 3.809806], [0.012903, 4.568307, 4.421785], [2.042934, 6.4551, 15.328031], [4.112593, 8.293406, 14.015595], [-0.012198, 5.509957, 13.417541], [2.049574, 7.285475, 12.387977], [2.050591, 4.60914, 11.405402], [-0.004678, 6.409522, 10.535348], [2.050915, 8.214545, 9.643103], [2.051952, 5.528075, 8.677696], [4.110994, 7.304892, 7.661639], [-0.001451, 4.539922, 7.044802], [2.058489, 6.348261, 5.740935]]}, "relaxed_by_dft_angstrom": {"symbols": ["Ag", "Ag", "Ag", "Ag", "Ag", "Ag", "Ag", "Ag", "Ag", "Ag", "Ag", "Ag", "Ag", "Ag", "Ag", "Ag", "Ag", "Ag", "Ag", "Ag", "Ag", "Ag", "Ag", "Ag", "Ag", "Ag", "Ag", "Ag", "Ag", "Ag", "Ag", "Ag", "Ag", "Ag", "Ag", "Ag", "Ag", "Ag", "Ag", "Ag", "Ag", "Ag", "Ag", "Ag", "Ag", "Ag", "Ag", "Ag", "Ag", "Ag", "Ag", "Ag", "Ag", "Ag", "Ag", "Ag", "Ag", "Ti", "Ag", "Ag", "Ag", "Ag", "Ag", "Ag", "Ag", "Ag", "Ag", "Ag", "Ag", "Ag", "Ag", "Ag", "Ag", "Ag", "Ag", "Ag", "Ag", "Ag", "Ag", "Ag", "Ag", "Ag", "Ag", "Ag", "Ag", "Ag", "Ag", "Ag"], "cell": [[8.2096, 0.0, 0.0], [0.0, 9.178612, 0.0], [-2.086607, -0.99435, 21.018016]], "positions": [[4.074246, 8.26921, 16.631718], [6.140282, 0.912667, 17.15598], [4.0938, 2.685799, 18.266341], [4.092281, -0.016552, 19.240477], [6.137963, 1.791634, 20.082773], [6.137742, -0.960968, 21.034176], [2.064621, 1.86629, 0.962033], [4.118554, 3.677122, 1.809113], [4.117571, 0.97251, 2.788056], [2.064612, 2.753735, 3.823338], [2.064851, -0.014415, 4.42234], [4.084258, 1.881208, 15.305252], [6.152732, 3.663277, 14.015051], [2.049131, 0.92592, 13.399643], [4.101103, 2.701149, 12.383063], [4.106294, 0.006636, 11.413473], [2.050007, 1.818321, 10.521044], [4.107228, 3.627177, 9.646504], [4.104936, 0.934439, 8.671694], [6.15759, 2.717694, 7.653204], [2.051368, -0.044331, 7.036809], [4.114578, 1.776873, 5.732208], [6.140771, 3.687563, 16.624842], [-0.021297, 5.502303, 17.245464], [6.139753, 7.290599, 18.263193], [6.138757, 4.573676, 19.236406], [-0.019422, 6.385351, 20.095725], [-0.021882, 3.626113, 21.034329], [4.118684, 6.456016, 0.958087], [6.172417, 8.266898, 1.812003], [6.170656, 5.560902, 2.781954], [4.118034, 7.342428, 3.820441], [4.118379, 4.574075, 4.420635], [6.148333, 6.503251, 15.319613], [0.028378, 8.264384, 14.020006], [4.104694, 5.503482, 13.412267], [6.154589, 7.292052, 12.396831], [6.154141, 4.590994, 11.408221], [4.11096, 6.406115, 10.522802], [6.156447, 8.217618, 9.649693], [6.15696, 5.523895, 8.674274], [-0.002569, 7.309015, 7.639754], [4.106523, 4.543086, 7.036734], [6.163757, 6.355589, 5.727929], [-0.004183, 8.270029, 16.631054], [2.035342, 0.91634, 17.252016], [-0.024241, 2.684955, 18.266782], [-0.024158, -0.016844, 19.241645], [2.034173, 1.789231, 20.096894], [2.033389, -0.96149, 21.038564], [6.173334, 1.865022, 0.960198], [0.014314, 3.676853, 1.808676], [0.013548, 0.971613, 2.785796], [6.169349, 2.75319, 3.817914], [6.169795, -0.012559, 4.421115], [-0.000658, 1.879721, 15.303048], [2.048448, 3.693694, 14.016559], [6.151546, 0.891965, 13.427627], [-0.004446, 2.698763, 12.384002], [-0.006231, 0.005509, 11.411793], [6.155716, 1.80382, 10.555238], [-0.004245, 3.628083, 9.647016], [-0.001082, 0.936134, 8.67007], [2.053328, 2.720558, 7.648318], [6.158043, -0.046344, 7.037109], [0.005098, 1.774905, 5.729916], [2.035478, 3.675277, 16.639829], [4.09335, 5.501969, 17.24271], [2.034649, 7.278697, 18.273664], [2.034036, 4.569287, 19.248751], [4.087207, 6.385944, 20.094826], [4.088318, 3.626371, 21.033589], [0.014694, 6.455531, 0.955148], [2.065129, 8.267123, 1.813033], [2.065259, 5.561664, 2.785581], [0.011165, 7.341589, 3.820741], [0.011848, 4.575448, 4.419977], [2.041142, 6.432791, 15.331644], [4.072443, 8.265923, 14.02121], [-0.007641, 5.502604, 13.408723], [2.050805, 7.276107, 12.35877], [2.049573, 4.598345, 11.396002], [-0.008794, 6.405943, 10.522221], [2.051667, 8.216139, 9.640417], [2.052266, 5.528957, 8.669711], [4.108667, 7.310019, 7.639161], [-0.002152, 4.54123, 7.035416], [2.060139, 6.360396, 5.731894]]}}, {"cell": "Σ5(210) tilt boundary with one Ti", "site": "interstitial, 11 neighbours at 2.62–3.23 Å and the next at 4.17, +1.1 µB", "energy_from_the_grain_eV": 0.429, "dft_version": "0.2.0", "k_mesh": [4, 4, 2], "energy_eV": -671644.4793862643, "stress_GPa": [[0.3444, 0.0114, -0.0399], [0.0114, 0.0618, 0.0157], [-0.0399, 0.0157, -1.1272]], "total_site_moment_bohr_magnetons": 1.17, "start_made_by": "relaxation in the learned potential PET-OMat", "start_angstrom": {"symbols": ["Ag", "Ag", "Ag", "Ag", "Ag", "Ag", "Ag", "Ag", "Ag", "Ag", "Ag", "Ag", "Ag", "Ag", "Ag", "Ag", "Ag", "Ag", "Ag", "Ag", "Ag", "Ag", "Ag", "Ag", "Ag", "Ag", "Ag", "Ag", "Ag", "Ag", "Ag", "Ag", "Ag", "Ag", "Ag", "Ag", "Ag", "Ag", "Ag", "Ag", "Ag", "Ag", "Ag", "Ag", "Ag", "Ag", "Ag", "Ag", "Ag", "Ag", "Ag", "Ag", "Ag", "Ag", "Ag", "Ag", "Ag", "Ag", "Ag", "Ag", "Ag", "Ag", "Ag", "Ag", "Ag", "Ag", "Ag", "Ag", "Ag", "Ag", "Ag", "Ag", "Ag", "Ag", "Ag", "Ag", "Ag", "Ag", "Ag", "Ag", "Ag", "Ag", "Ag", "Ag", "Ag", "Ag", "Ag", "Ag", "Ti"], "cell": [[8.2096, 0.0, 0.0], [0.0, 9.178612, 0.0], [-2.086607, -0.99435, 21.018016]], "positions": [[4.273963, 8.218255, 16.661687], [6.144248, 0.961427, 17.328036], [4.111889, 2.70694, 18.339951], [4.113229, -0.036809, 19.286367], [6.1421, 1.788146, 20.155732], [6.143162, -0.965638, 21.082882], [2.070189, 1.875269, 0.991982], [4.121532, 3.699198, 1.870507], [4.11689, 0.985552, 2.786948], [2.069888, 2.773411, 3.842346], [2.068131, 0.005154, 4.422625], [4.049357, 1.778024, 15.316751], [6.155439, 3.717521, 14.014887], [2.049902, 0.979343, 13.050257], [4.122792, 2.75136, 12.312897], [4.132571, 0.013627, 11.354159], [2.051563, 1.869506, 10.380961], [4.10511, 3.654064, 9.614829], [4.111395, 0.953994, 8.630908], [6.160254, 2.731911, 7.613981], [2.052929, -0.046008, 7.039901], [4.119352, 1.765588, 5.718169], [6.142704, 3.663005, 16.634191], [-0.008982, 5.459692, 17.281263], [6.145827, 7.211232, 18.404433], [6.143555, 4.544574, 19.273892], [0.025311, 6.367616, 20.120781], [-0.015266, 3.641776, 21.078152], [4.122131, 6.459152, 0.980931], [6.16603, 8.276756, 1.810642], [6.174526, 5.586648, 2.804267], [4.118629, 7.364973, 3.827221], [4.120609, 4.611047, 4.439311], [6.148732, 6.368696, 15.330068], [-0.223608, 8.2654, 13.976866], [4.089186, 5.508132, 13.374307], [6.152209, 7.232457, 12.23171], [6.156539, 4.585371, 11.376583], [4.064036, 6.410262, 10.502712], [6.156467, 8.225453, 9.591877], [6.159693, 5.540527, 8.668984], [0.002184, 7.320843, 7.649241], [4.11479, 4.562725, 7.040398], [6.168959, 6.373563, 5.734639], [-0.192285, 8.220965, 16.659514], [2.037872, 0.931847, 17.561499], [-0.034447, 2.708173, 18.338121], [-0.037978, -0.036211, 19.285317], [2.037627, 1.823565, 20.218877], [2.035617, -0.960861, 21.02841], [6.175202, 1.873927, 0.993569], [0.017874, 3.693917, 1.836787], [0.021222, 0.991971, 2.796446], [6.169591, 2.775424, 3.83349], [6.172828, 0.007392, 4.39747], [0.039021, 1.778888, 15.316113], [2.049106, 3.591618, 14.000344], [6.154523, 1.026036, 13.296932], [-0.021507, 2.751786, 12.309679], [-0.030751, 0.013136, 11.354247], [6.156794, 1.835416, 10.457068], [-0.000269, 3.655578, 9.608176], [-0.005846, 0.952708, 8.631359], [2.053272, 2.739326, 7.569453], [6.157308, -0.039742, 7.007124], [0.001584, 1.764557, 5.718274], [2.039819, 3.55758, 16.649066], [4.089028, 5.459001, 17.283871], [2.039134, 7.292198, 18.160664], [2.037851, 4.5664, 19.239989], [4.050639, 6.366904, 20.117149], [4.089056, 3.64251, 21.078996], [0.018898, 6.467227, 0.973834], [2.078525, 8.278704, 1.822246], [2.068449, 5.584295, 2.803522], [0.016097, 7.363952, 3.817003], [0.015823, 4.600353, 4.420346], [2.0464, 6.133195, 15.336711], [4.317927, 8.268868, 13.979671], [0.008139, 5.507714, 13.374119], [2.049898, 7.339441, 12.49887], [2.050539, 4.620095, 11.412666], [0.038471, 6.4111, 10.505414], [2.051988, 8.231826, 9.656552], [2.050586, 5.536395, 8.651706], [4.105541, 7.32014, 7.645801], [-0.008415, 4.564251, 7.02676], [2.057054, 6.369978, 5.734628], [2.044604, -0.353604, 15.289615]]}, "relaxed_by_dft_angstrom": {"symbols": ["Ag", "Ag", "Ag", "Ag", "Ag", "Ag", "Ag", "Ag", "Ag", "Ag", "Ag", "Ag", "Ag", "Ag", "Ag", "Ag", "Ag", "Ag", "Ag", "Ag", "Ag", "Ag", "Ag", "Ag", "Ag", "Ag", "Ag", "Ag", "Ag", "Ag", "Ag", "Ag", "Ag", "Ag", "Ag", "Ag", "Ag", "Ag", "Ag", "Ag", "Ag", "Ag", "Ag", "Ag", "Ag", "Ag", "Ag", "Ag", "Ag", "Ag", "Ag", "Ag", "Ag", "Ag", "Ag", "Ag", "Ag", "Ag", "Ag", "Ag", "Ag", "Ag", "Ag", "Ag", "Ag", "Ag", "Ag", "Ag", "Ag", "Ag", "Ag", "Ag", "Ag", "Ag", "Ag", "Ag", "Ag", "Ag", "Ag", "Ag", "Ag", "Ag", "Ag", "Ag", "Ag", "Ag", "Ag", "Ag", "Ti"], "cell": [[8.2096, 0.0, 0.0], [0.0, 9.178612, 0.0], [-2.086607, -0.99435, 21.018016]], "positions": [[4.302523, 8.22221, 16.668041], [6.144003, 0.974609, 17.339154], [4.108296, 2.70656, 18.34111], [4.120849, -0.038776, 19.294697], [6.141365, 1.785887, 20.165358], [6.143438, -0.967084, 21.094638], [2.071366, 1.877724, 1.002652], [4.122615, 3.699417, 1.869676], [4.116982, 0.990222, 2.792814], [2.070259, 2.786255, 3.854595], [2.068625, 0.013983, 4.425478], [4.071499, 1.78868, 15.313786], [6.153808, 3.714757, 14.014633], [2.051854, 0.964107, 13.051356], [4.118955, 2.752248, 12.305167], [4.139454, 0.01284, 11.349814], [2.050764, 1.864356, 10.379929], [4.097738, 3.653876, 9.608329], [4.10942, 0.958292, 8.62313], [6.159571, 2.742563, 7.600101], [2.053837, -0.041501, 7.034754], [4.120332, 1.783184, 5.715911], [6.145321, 3.662535, 16.632909], [-0.007919, 5.454218, 17.271521], [6.145793, 7.19903, 18.418038], [6.143555, 4.535347, 19.280245], [0.02884, 6.363586, 20.120485], [-0.01319, 3.638923, 21.083733], [4.121626, 6.457238, 0.984894], [6.162643, 8.277777, 1.812827], [6.174434, 5.591051, 2.807163], [4.118624, 7.375831, 3.832306], [4.12119, 4.618884, 4.439791], [6.148904, 6.348363, 15.331341], [-0.2543, 8.264211, 13.976663], [4.088198, 5.498836, 13.381797], [6.152415, 7.217268, 12.220364], [6.155583, 4.574066, 11.36662], [4.061812, 6.407793, 10.500348], [6.156711, 8.222406, 9.586038], [6.159084, 5.542445, 8.664029], [0.002734, 7.328731, 7.635883], [4.112745, 4.571608, 7.033507], [6.169422, 6.391385, 5.73216], [-0.220087, 8.225296, 16.665786], [2.038488, 0.916784, 17.560564], [-0.03152, 2.707227, 18.342357], [-0.045235, -0.037058, 19.292703], [2.037866, 1.817663, 20.21677], [2.035245, -0.962682, 21.028471], [6.173846, 1.875896, 1.003638], [0.017108, 3.696501, 1.841685], [0.021293, 0.998694, 2.805148], [6.169828, 2.786197, 3.844934], [6.172967, 0.013299, 4.401873], [0.01708, 1.789045, 15.31405], [2.04885, 3.573443, 14.002896], [6.153667, 1.036568, 13.285099], [-0.01852, 2.751239, 12.306395], [-0.037606, 0.013253, 11.349818], [6.157593, 1.835194, 10.440892], [0.005151, 3.655042, 9.606436], [-0.00395, 0.956778, 8.621811], [2.05381, 2.747066, 7.55661], [6.156512, -0.031901, 7.00353], [0.002618, 1.783929, 5.715842], [2.039972, 3.540204, 16.646751], [4.087834, 5.452821, 17.27253], [2.038243, 7.292272, 18.154613], [2.036954, 4.563397, 19.238235], [4.047333, 6.362705, 20.116631], [4.086652, 3.640444, 21.082558], [0.018651, 6.469183, 0.977826], [2.082008, 8.279953, 1.824459], [2.068123, 5.588572, 2.80791], [0.016857, 7.375555, 3.823487], [0.015494, 4.609968, 4.426832], [2.044579, 6.085282, 15.338783], [4.349751, 8.267147, 13.979445], [0.01028, 5.498373, 13.380219], [2.049824, 7.339985, 12.506376], [2.050607, 4.62073, 11.412907], [0.039674, 6.409139, 10.50161], [2.051627, 8.232236, 9.660018], [2.051037, 5.540067, 8.647497], [4.105084, 7.328154, 7.634786], [-0.006278, 4.57222, 7.025494], [2.057141, 6.389078, 5.732668], [2.044323, -0.403224, 15.28997]]}}, {"cell": "clean Σ9(221) tilt boundary", "dft_version": "0.2.0", "k_mesh": [4, 4, 2], "energy_eV": -729973.9654584253, "stress_GPa": [[0.9094, 0.0, -0.0], [0.0, -0.1898, 0.0012], [-0.0, 0.0012, -0.1653]], "total_site_moment_bohr_magnetons": 0.0, "start_made_by": "relaxation in the learned potential PET-OMat", "start_angstrom": {"symbols": ["Ag", "Ag", "Ag", "Ag", "Ag", "Ag", "Ag", "Ag", "Ag", "Ag", "Ag", "Ag", "Ag", "Ag", "Ag", "Ag", "Ag", "Ag", "Ag", "Ag", "Ag", "Ag", "Ag", "Ag", "Ag", "Ag", "Ag", "Ag", "Ag", "Ag", "Ag", "Ag", "Ag", "Ag", "Ag", "Ag", "Ag", "Ag", "Ag", "Ag", "Ag", "Ag", "Ag", "Ag", "Ag", "Ag", "Ag", "Ag", "Ag", "Ag", "Ag", "Ag", "Ag", "Ag", "Ag", "Ag", "Ag", "Ag", "Ag", "Ag", "Ag", "Ag", "Ag", "Ag", "Ag", "Ag", "Ag", "Ag", "Ag", "Ag", "Ag", "Ag", "Ag", "Ag", "Ag", "Ag", "Ag", "Ag", "Ag", "Ag", "Ag", "Ag", "Ag", "Ag", "Ag", "Ag", "Ag", "Ag", "Ag", "Ag", "Ag", "Ag", "Ag", "Ag", "Ag", "Ag"], "cell": [[8.707596, 0.0, -0.0], [-0.0, 8.707596, -0.0], [0.0, -0.87076, 22.539511]], "positions": [[0.721107, 5.164327, 16.982692], [2.172373, 0.85327, 18.207372], [0.721107, 3.188183, 18.85959], [2.172373, 5.669962, 19.395938], [0.721107, -0.659623, 20.12996], [2.172373, 1.745143, 20.911504], [0.721107, 4.210205, 21.51801], [2.172373, 6.636723, 22.15543], [0.721107, 1.18628, 0.41057], [2.172373, 3.612797, 1.04799], [0.721107, 6.07786, 1.654497], [2.172373, 8.482626, 2.43604], [0.721107, 2.153041, 3.170062], [2.172373, 4.634819, 3.706411], [0.721107, 6.969732, 4.358628], [2.172373, 2.658675, 5.583309], [2.172373, 7.520952, 16.382705], [0.721107, 1.277627, 15.784224], [2.172373, 3.648886, 15.05628], [0.721107, 6.07953, 14.312937], [2.172373, -0.187838, 13.683051], [0.721107, 2.218915, 13.018023], [2.172373, 4.634779, 12.289835], [0.721107, 7.057175, 11.613167], [2.172373, 0.765828, 10.952833], [0.721107, 3.188224, 10.276165], [2.172373, 5.604088, 9.547977], [0.721107, 8.010841, 8.882949], [2.172373, 1.743473, 8.253064], [0.721107, 4.174116, 7.50972], [2.172373, 6.545376, 6.781776], [0.721107, 0.302051, 6.183296], [3.623639, 5.164327, 16.982692], [5.074905, 0.85327, 18.207372], [3.623639, 3.188183, 18.85959], [5.074905, 5.669962, 19.395938], [3.623639, -0.659623, 20.12996], [5.074905, 1.745143, 20.911504], [3.623639, 4.210205, 21.51801], [5.074905, 6.636723, 22.15543], [3.623639, 1.18628, 0.41057], [5.074905, 3.612797, 1.04799], [3.623639, 6.07786, 1.654497], [5.074905, 8.482626, 2.43604], [3.623639, 2.153041, 3.170062], [5.074905, 4.634819, 3.706411], [3.623639, 6.969732, 4.358628], [5.074905, 2.658675, 5.583309], [5.074905, 7.520952, 16.382705], [3.623639, 1.277627, 15.784224], [5.074905, 3.648886, 15.05628], [3.623639, 6.07953, 14.312937], [5.074905, -0.187838, 13.683051], [3.623639, 2.218915, 13.018023], [5.074905, 4.634779, 12.289835], [3.623639, 7.057175, 11.613167], [5.074905, 0.765828, 10.952833], [3.623639, 3.188224, 10.276165], [5.074905, 5.604088, 9.547977], [3.623639, 8.010841, 8.882949], [5.074905, 1.743473, 8.253064], [3.623639, 4.174116, 7.50972], [5.074905, 6.545376, 6.781776], [3.623639, 0.302051, 6.183296], [6.526171, 5.164327, 16.982692], [7.977437, 0.85327, 18.207372], [6.526171, 3.188183, 18.85959], [7.977437, 5.669962, 19.395938], [6.526171, -0.659623, 20.12996], [7.977437, 1.745143, 20.911504], [6.526171, 4.210205, 21.51801], [7.977437, 6.636723, 22.15543], [6.526171, 1.18628, 0.41057], [7.977437, 3.612797, 1.04799], [6.526171, 6.07786, 1.654497], [7.977437, 8.482626, 2.43604], [6.526171, 2.153041, 3.170062], [7.977437, 4.634819, 3.706411], [6.526171, 6.969732, 4.358628], [7.977437, 2.658675, 5.583309], [7.977437, 7.520952, 16.382705], [6.526171, 1.277627, 15.784224], [7.977437, 3.648886, 15.05628], [6.526171, 6.07953, 14.312937], [7.977437, -0.187838, 13.683051], [6.526171, 2.218915, 13.018023], [7.977437, 4.634779, 12.289835], [6.526171, 7.057175, 11.613167], [7.977437, 0.765828, 10.952833], [6.526171, 3.188224, 10.276165], [7.977437, 5.604088, 9.547977], [6.526171, 8.010841, 8.882949], [7.977437, 1.743473, 8.253064], [6.526171, 4.174116, 7.50972], [7.977437, 6.545376, 6.781776], [6.526171, 0.302051, 6.183296]]}, "relaxed_by_dft_angstrom": {"symbols": ["Ag", "Ag", "Ag", "Ag", "Ag", "Ag", "Ag", "Ag", "Ag", "Ag", "Ag", "Ag", "Ag", "Ag", "Ag", "Ag", "Ag", "Ag", "Ag", "Ag", "Ag", "Ag", "Ag", "Ag", "Ag", "Ag", "Ag", "Ag", "Ag", "Ag", "Ag", "Ag", "Ag", "Ag", "Ag", "Ag", "Ag", "Ag", "Ag", "Ag", "Ag", "Ag", "Ag", "Ag", "Ag", "Ag", "Ag", "Ag", "Ag", "Ag", "Ag", "Ag", "Ag", "Ag", "Ag", "Ag", "Ag", "Ag", "Ag", "Ag", "Ag", "Ag", "Ag", "Ag", "Ag", "Ag", "Ag", "Ag", "Ag", "Ag", "Ag", "Ag", "Ag", "Ag", "Ag", "Ag", "Ag", "Ag", "Ag", "Ag", "Ag", "Ag", "Ag", "Ag", "Ag", "Ag", "Ag", "Ag", "Ag", "Ag", "Ag", "Ag", "Ag", "Ag", "Ag", "Ag"], "cell": [[8.707596, 0.0, 0.0], [0.0, 8.707596, 0.0], [0.0, -0.87076, 22.539511]], "positions": [[0.721107, 5.164327, 16.982692], [2.172373, 0.85327, 18.207372], [0.721107, 3.188183, 18.85959], [2.172373, 5.669962, 19.395938], [0.721107, -0.659623, 20.12996], [2.172373, 1.745143, 20.911504], [0.721107, 4.210205, 21.51801], [2.172373, 6.636723, 22.15543], [0.721107, 1.18628, 0.41057], [2.172373, 3.612797, 1.04799], [0.721107, 6.07786, 1.654497], [2.172373, 8.482626, 2.43604], [0.721107, 2.153041, 3.170062], [2.172373, 4.634819, 3.706411], [0.721107, 6.969732, 4.358628], [2.172373, 2.658675, 5.583309], [2.172373, 7.520952, 16.382705], [0.721107, 1.277627, 15.784224], [2.172373, 3.648886, 15.05628], [0.721107, 6.07953, 14.312937], [2.172373, -0.187838, 13.683051], [0.721107, 2.218915, 13.018023], [2.172373, 4.634779, 12.289835], [0.721107, 7.057175, 11.613167], [2.172373, 0.765828, 10.952833], [0.721107, 3.188224, 10.276165], [2.172373, 5.604088, 9.547977], [0.721107, 8.010841, 8.882949], [2.172373, 1.743473, 8.253064], [0.721107, 4.174116, 7.50972], [2.172373, 6.545376, 6.781776], [0.721107, 0.302051, 6.183296], [3.623639, 5.164327, 16.982692], [5.074905, 0.85327, 18.207372], [3.623639, 3.188183, 18.85959], [5.074905, 5.669962, 19.395938], [3.623639, -0.659623, 20.12996], [5.074905, 1.745143, 20.911504], [3.623639, 4.210205, 21.51801], [5.074905, 6.636723, 22.15543], [3.623639, 1.18628, 0.41057], [5.074905, 3.612797, 1.04799], [3.623639, 6.07786, 1.654497], [5.074905, 8.482626, 2.43604], [3.623639, 2.153041, 3.170062], [5.074905, 4.634819, 3.706411], [3.623639, 6.969732, 4.358628], [5.074905, 2.658675, 5.583309], [5.074905, 7.520952, 16.382705], [3.623639, 1.277627, 15.784224], [5.074905, 3.648886, 15.05628], [3.623639, 6.07953, 14.312937], [5.074905, -0.187838, 13.683051], [3.623639, 2.218915, 13.018023], [5.074905, 4.634779, 12.289835], [3.623639, 7.057175, 11.613167], [5.074905, 0.765828, 10.952833], [3.623639, 3.188224, 10.276165], [5.074905, 5.604088, 9.547977], [3.623639, 8.010841, 8.882949], [5.074905, 1.743473, 8.253064], [3.623639, 4.174116, 7.50972], [5.074905, 6.545376, 6.781776], [3.623639, 0.302051, 6.183296], [6.526171, 5.164327, 16.982692], [7.977437, 0.85327, 18.207372], [6.526171, 3.188183, 18.85959], [7.977437, 5.669962, 19.395938], [6.526171, -0.659623, 20.12996], [7.977437, 1.745143, 20.911504], [6.526171, 4.210205, 21.51801], [7.977437, 6.636723, 22.15543], [6.526171, 1.18628, 0.41057], [7.977437, 3.612797, 1.04799], [6.526171, 6.07786, 1.654497], [7.977437, 8.482626, 2.43604], [6.526171, 2.153041, 3.170062], [7.977437, 4.634819, 3.706411], [6.526171, 6.969732, 4.358628], [7.977437, 2.658675, 5.583309], [7.977437, 7.520952, 16.382705], [6.526171, 1.277627, 15.784224], [7.977437, 3.648886, 15.05628], [6.526171, 6.07953, 14.312937], [7.977437, -0.187838, 13.683051], [6.526171, 2.218915, 13.018023], [7.977437, 4.634779, 12.289835], [6.526171, 7.057175, 11.613167], [7.977437, 0.765828, 10.952833], [6.526171, 3.188224, 10.276165], [7.977437, 5.604088, 9.547977], [6.526171, 8.010841, 8.882949], [7.977437, 1.743473, 8.253064], [6.526171, 4.174116, 7.50972], [7.977437, 6.545376, 6.781776], [6.526171, 0.302051, 6.183296]]}}, {"cell": "Σ9(221) tilt boundary with one Ti", "site": "in place of one Ag, 0.0 Å from site 10, with like sites only 2.90 Å apart, 12 neighbours at 2.84–2.94 Å and the next at 4.05, +1.4 µB", "energy_from_the_grain_eV": 0.007, "dft_version": "0.2.0", "k_mesh": [4, 4, 2], "energy_eV": -724873.7363278656, "stress_GPa": [[0.8474, -0.0, -0.0], [-0.0, -0.2053, -0.0102], [-0.0, -0.0102, -0.0574]], "total_site_moment_bohr_magnetons": 1.57, "start_made_by": "relaxation in the learned potential PET-OMat", "start_angstrom": {"symbols": ["Ag", "Ag", "Ag", "Ag", "Ag", "Ag", "Ag", "Ag", "Ag", "Ag", "Ag", "Ag", "Ag", "Ag", "Ag", "Ag", "Ag", "Ag", "Ag", "Ag", "Ag", "Ag", "Ag", "Ag", "Ag", "Ag", "Ag", "Ag", "Ag", "Ag", "Ag", "Ag", "Ag", "Ag", "Ag", "Ag", "Ag", "Ag", "Ag", "Ag", "Ag", "Ag", "Ag", "Ag", "Ag", "Ag", "Ag", "Ag", "Ag", "Ag", "Ag", "Ag", "Ag", "Ag", "Ag", "Ag", "Ag", "Ag", "Ag", "Ag", "Ag", "Ag", "Ag", "Ag", "Ag", "Ag", "Ag", "Ag", "Ag", "Ag", "Ag", "Ag", "Ag", "Ti", "Ag", "Ag", "Ag", "Ag", "Ag", "Ag", "Ag", "Ag", "Ag", "Ag", "Ag", "Ag", "Ag", "Ag", "Ag", "Ag", "Ag", "Ag", "Ag", "Ag", "Ag", "Ag"], "cell": [[8.707596, 0.0, 0.0], [0.0, 8.707596, 0.0], [0.0, -0.87076, 22.539511]], "positions": [[0.721514, 5.158951, 16.990448], [2.172987, 0.860519, 18.214873], [0.721483, 3.193835, 18.874914], [2.172726, 5.682525, 19.398778], [0.720828, -0.651064, 20.139918], [2.170272, 1.751875, 20.920604], [0.708899, 4.204939, 21.541641], [2.173935, 6.636041, 22.162437], [0.713516, 1.20842, 0.418895], [2.155311, 3.621167, 1.054161], [0.714803, 6.071969, 1.662317], [2.174748, 8.495288, 2.434074], [0.714203, 2.167253, 3.163098], [2.173662, 4.641379, 3.710811], [0.722007, 6.984364, 4.357552], [2.177918, 2.666571, 5.591215], [2.174291, 7.520147, 16.39278], [0.723523, 1.274813, 15.786742], [2.173321, 3.647659, 15.058848], [0.72321, 6.077892, 14.320354], [2.174012, -0.188843, 13.687764], [0.722352, 2.218887, 13.019491], [2.173819, 4.635828, 12.292321], [0.721877, 7.058381, 11.618982], [2.173191, 0.766274, 10.955236], [0.721285, 3.190858, 10.277063], [2.17212, 5.608171, 9.550392], [0.721346, 8.011375, 8.886683], [2.171804, 1.744789, 8.255974], [0.720414, 4.178288, 7.507772], [2.173583, 6.546373, 6.777608], [0.724814, 0.305045, 6.186268], [3.624583, 5.16132, 16.985354], [5.076179, 0.860519, 18.214873], [3.624583, 3.195436, 18.873076], [5.07644, 5.682525, 19.398778], [3.624583, -0.649265, 20.145748], [5.078894, 1.751875, 20.920604], [3.624583, 4.212591, 21.52068], [5.075231, 6.636041, 22.162437], [3.624583, 1.193877, 0.413937], [5.093855, 3.621167, 1.054161], [3.624583, 6.085741, 1.659581], [5.074418, 8.495288, 2.434074], [3.624583, 2.164346, 3.178701], [5.075504, 4.641379, 3.710811], [3.624583, 6.977964, 4.355065], [5.071248, 2.666571, 5.591215], [5.074875, 7.520147, 16.39278], [3.624583, 1.275721, 15.788266], [5.075845, 3.647659, 15.058848], [3.624583, 6.07919, 14.317452], [5.075154, -0.188843, 13.687764], [3.624583, 2.219413, 13.019712], [5.075347, 4.635828, 12.292321], [3.624583, 7.058706, 11.614455], [5.075975, 0.766274, 10.955236], [3.624583, 3.189778, 10.276503], [5.077046, 5.608171, 9.550392], [3.624583, 8.013605, 8.878205], [5.077363, 1.744789, 8.255974], [3.624583, 4.180208, 7.518222], [5.075583, 6.546373, 6.777608], [3.624583, 0.309143, 6.176891], [6.527652, 5.158951, 16.990448], [7.978381, 0.858718, 18.209494], [6.527683, 3.193835, 18.874914], [7.978381, 5.680259, 19.402671], [6.528338, -0.651064, 20.139918], [7.978381, 1.76027, 20.939162], [6.540267, 4.204939, 21.541641], [7.978381, 6.641663, 22.165536], [6.53565, 1.20842, 0.418895], [7.978381, 3.618915, 1.089446], [6.534364, 6.071969, 1.662317], [7.978381, 8.493216, 2.438531], [6.534963, 2.167253, 3.163098], [7.978381, 4.638219, 3.709769], [6.527159, 6.984364, 4.357552], [7.978381, 2.657439, 5.581599], [7.978381, 7.517996, 16.385654], [6.525643, 1.274813, 15.786742], [7.978381, 3.647326, 15.058179], [6.525956, 6.077892, 14.320354], [7.978381, -0.187604, 13.686695], [6.526814, 2.218887, 13.019491], [7.978381, 4.635984, 12.29339], [6.527289, 7.058381, 11.618982], [7.978381, 0.768412, 10.953124], [6.527881, 3.190858, 10.277063], [7.978381, 5.606133, 9.550994], [6.52782, 8.011375, 8.886683], [7.978381, 1.745652, 8.250187], [6.528752, 4.178288, 7.507772], [7.978381, 6.547872, 6.780489], [6.524352, 0.305045, 6.186268]]}, "relaxed_by_dft_angstrom": {"symbols": ["Ag", "Ag", "Ag", "Ag", "Ag", "Ag", "Ag", "Ag", "Ag", "Ag", "Ag", "Ag", "Ag", "Ag", "Ag", "Ag", "Ag", "Ag", "Ag", "Ag", "Ag", "Ag", "Ag", "Ag", "Ag", "Ag", "Ag", "Ag", "Ag", "Ag", "Ag", "Ag", "Ag", "Ag", "Ag", "Ag", "Ag", "Ag", "Ag", "Ag", "Ag", "Ag", "Ag", "Ag", "Ag", "Ag", "Ag", "Ag", "Ag", "Ag", "Ag", "Ag", "Ag", "Ag", "Ag", "Ag", "Ag", "Ag", "Ag", "Ag", "Ag", "Ag", "Ag", "Ag", "Ag", "Ag", "Ag", "Ag", "Ag", "Ag", "Ag", "Ag", "Ag", "Ti", "Ag", "Ag", "Ag", "Ag", "Ag", "Ag", "Ag", "Ag", "Ag", "Ag", "Ag", "Ag", "Ag", "Ag", "Ag", "Ag", "Ag", "Ag", "Ag", "Ag", "Ag", "Ag"], "cell": [[8.707596, 0.0, 0.0], [0.0, 8.707596, 0.0], [0.0, -0.87076, 22.539511]], "positions": [[0.721898, 5.160433, 16.987049], [2.176162, 0.861062, 18.216728], [0.72244, 3.195106, 18.86004], [2.174174, 5.691754, 19.391521], [0.719877, -0.659114, 20.128245], [2.169925, 1.75406, 20.915531], [0.713871, 4.209893, 21.528543], [2.174481, 6.635494, 22.161711], [0.719471, 1.196515, 0.410793], [2.16417, 3.618078, 1.058291], [0.718639, 6.079444, 1.665414], [2.176776, 8.500272, 2.443363], [0.718015, 2.150285, 3.180982], [2.171938, 4.641377, 3.71873], [0.723548, 6.986088, 4.356494], [2.177606, 2.668081, 5.591459], [2.174817, 7.522997, 16.40623], [0.722971, 1.278, 15.791953], [2.174078, 3.643005, 15.069544], [0.724816, 6.081591, 14.324845], [2.174327, -0.186461, 13.693123], [0.723782, 2.220391, 13.020805], [2.174442, 4.633225, 12.298722], [0.721347, 7.0583, 11.622425], [2.173242, 0.765027, 10.953635], [0.721267, 3.191911, 10.275399], [2.172404, 5.606293, 9.555447], [0.720708, 8.009361, 8.883586], [2.171839, 1.741832, 8.253176], [0.721663, 4.183988, 7.504062], [2.173633, 6.544851, 6.775715], [0.724003, 0.306943, 6.177997], [3.624583, 5.165556, 16.981787], [5.073004, 0.861062, 18.216728], [3.624583, 3.199453, 18.855795], [5.074992, 5.691754, 19.391521], [3.624583, -0.655794, 20.133822], [5.079241, 1.75406, 20.915531], [3.624583, 4.211467, 21.514395], [5.074685, 6.635494, 22.161711], [3.624583, 1.191137, 0.407395], [5.084996, 3.618078, 1.058291], [3.624583, 6.084689, 1.658958], [5.07239, 8.500272, 2.443363], [3.624583, 2.159594, 3.178824], [5.077228, 4.641377, 3.71873], [3.624583, 6.975851, 4.35398], [5.07156, 2.668081, 5.591459], [5.074349, 7.522997, 16.40623], [3.624583, 1.281208, 15.790849], [5.075088, 3.643005, 15.069544], [3.624583, 6.084432, 14.318246], [5.074839, -0.186461, 13.693123], [3.624583, 2.221302, 13.015153], [5.074724, 4.633225, 12.298722], [3.624583, 7.060251, 11.614838], [5.075924, 0.765027, 10.953635], [3.624583, 3.190763, 10.26892], [5.076762, 5.606293, 9.555447], [3.624583, 8.011451, 8.871653], [5.077327, 1.741832, 8.253176], [3.624583, 4.186608, 7.507401], [5.075533, 6.544851, 6.775715], [3.624583, 0.309162, 6.165343], [6.527268, 5.160433, 16.987049], [7.978381, 0.856899, 18.209762], [6.526727, 3.195106, 18.86004], [7.978381, 5.683315, 19.393691], [6.529289, -0.659114, 20.128245], [7.978381, 1.756924, 20.921526], [6.535295, 4.209893, 21.528543], [7.978381, 6.638313, 22.165383], [6.529695, 1.196515, 0.410793], [7.978381, 3.611445, 1.09006], [6.530527, 6.079444, 1.665414], [7.978381, 8.500309, 2.443067], [6.531151, 2.150285, 3.180982], [7.978381, 4.64333, 3.735729], [6.525618, 6.986088, 4.356494], [7.978381, 2.66139, 5.591877], [7.978381, 7.519344, 16.395444], [6.526195, 1.278, 15.791953], [7.978381, 3.640655, 15.070503], [6.52435, 6.081591, 14.324845], [7.978381, -0.185615, 13.691592], [6.525384, 2.220391, 13.020805], [7.978381, 4.635074, 12.305107], [6.527819, 7.0583, 11.622425], [7.978381, 0.769204, 10.956132], [6.527899, 3.191911, 10.275399], [7.978381, 5.603664, 9.556617], [6.528458, 8.009361, 8.883586], [7.978381, 1.742178, 8.25379], [6.527503, 4.183988, 7.504062], [7.978381, 6.544465, 6.776039], [6.525163, 0.306943, 6.177997]]}}, {"cell": "Σ9(221) tilt boundary with one Ti", "site": "in place of one Ag, 0.0 Å from site 8, with like sites only 2.90 Å apart, 12 neighbours at 2.82–2.93 Å and the next at 4.03, +1.3 µB", "energy_from_the_grain_eV": 0.06, "dft_version": "0.2.0", "k_mesh": [4, 4, 2], "energy_eV": -724873.6823176653, "stress_GPa": [[0.8161, -0.0, -0.0], [-0.0, -0.2514, 0.0383], [-0.0, 0.0383, -0.0218]], "total_site_moment_bohr_magnetons": 1.58, "start_made_by": "relaxation in the learned potential PET-OMat", "start_angstrom": {"symbols": ["Ag", "Ag", "Ag", "Ag", "Ag", "Ag", "Ag", "Ag", "Ag", "Ag", "Ag", "Ag", "Ag", "Ag", "Ag", "Ag", "Ag", "Ag", "Ag", "Ag", "Ag", "Ag", "Ag", "Ag", "Ag", "Ag", "Ag", "Ag", "Ag", "Ag", "Ag", "Ag", "Ag", "Ag", "Ag", "Ag", "Ag", "Ag", "Ag", "Ag", "Ag", "Ag", "Ag", "Ag", "Ag", "Ag", "Ag", "Ag", "Ag", "Ag", "Ag", "Ag", "Ag", "Ag", "Ag", "Ag", "Ag", "Ag", "Ag", "Ag", "Ag", "Ag", "Ag", "Ag", "Ag", "Ag", "Ag", "Ag", "Ag", "Ag", "Ag", "Ag", "Ag", "Ag", "Ag", "Ag", "Ag", "Ag", "Ag", "Ag", "Ag", "Ag", "Ag", "Ag", "Ag", "Ag", "Ag", "Ag", "Ag", "Ag", "Ag", "Ag", "Ti", "Ag", "Ag", "Ag"], "cell": [[8.707596, 0.0, 0.0], [0.0, 8.707596, 0.0], [0.0, -0.87076, 22.539511]], "positions": [[0.721842, 5.162533, 16.983145], [2.172601, 0.863662, 18.209382], [0.722309, 3.195723, 18.869054], [2.172957, 5.676891, 19.396855], [0.721474, -0.653117, 20.131246], [2.172912, 1.74895, 20.918031], [0.721843, 4.21522, 21.525622], [2.17353, 6.644158, 22.157948], [0.722533, 1.190741, 0.415471], [2.174543, 3.618425, 1.05368], [0.723206, 6.085631, 1.659687], [2.172348, 8.488889, 2.446193], [0.720206, 2.159125, 3.172181], [2.175156, 4.639375, 3.710287], [0.723732, 6.973445, 4.366979], [2.168597, 2.666642, 5.588241], [2.172088, 7.522768, 16.392414], [0.722539, 1.277932, 15.78424], [2.173529, 3.650292, 15.05454], [0.722719, 6.082185, 14.315027], [2.173856, -0.184859, 13.684809], [0.722428, 2.21893, 13.020466], [2.177549, 4.640657, 12.29599], [0.722214, 7.057452, 11.618529], [2.171735, 0.768332, 10.951448], [0.715819, 3.183393, 10.272121], [2.175491, 5.600469, 9.552808], [0.71393, 8.022821, 8.889783], [2.155538, 1.745399, 8.252878], [0.710578, 4.162995, 7.52097], [2.175582, 6.555469, 6.789957], [0.711205, 0.313097, 6.205806], [3.624583, 5.160273, 16.984059], [5.076565, 0.863662, 18.209382], [3.624583, 3.194111, 18.870516], [5.07621, 5.676891, 19.396855], [3.624583, -0.652602, 20.13099], [5.076254, 1.74895, 20.918031], [3.624583, 4.217495, 21.521873], [5.075636, 6.644158, 22.157948], [3.624583, 1.190505, 0.419839], [5.074623, 3.618425, 1.05368], [3.624583, 6.086198, 1.656644], [5.076819, 8.488889, 2.446193], [3.624583, 2.154747, 3.187006], [5.07401, 4.639375, 3.710287], [3.624583, 6.974018, 4.366972], [5.080569, 2.666642, 5.588241], [5.077079, 7.522768, 16.392414], [3.624583, 1.27914, 15.785553], [5.075638, 3.650292, 15.05454], [3.624583, 6.089173, 14.323979], [5.075311, -0.184859, 13.684809], [3.624583, 2.222013, 13.015445], [5.071617, 4.640657, 12.29599], [3.624583, 7.062266, 11.613188], [5.077431, 0.768332, 10.951448], [3.624583, 3.184631, 10.276209], [5.073675, 5.600469, 9.552808], [3.624583, 8.012093, 8.883215], [5.093628, 1.745399, 8.252878], [3.624583, 4.181948, 7.508924], [5.073584, 6.555469, 6.789957], [3.624583, 0.317803, 6.176674], [6.527325, 5.162533, 16.983145], [7.978381, 0.864857, 18.208497], [6.526857, 3.195723, 18.869054], [7.978381, 5.675486, 19.399226], [6.527693, -0.653117, 20.131246], [7.978381, 1.750468, 20.919444], [6.527324, 4.21522, 21.525622], [7.978381, 6.641725, 22.158619], [6.526633, 1.190741, 0.415471], [7.978381, 3.618988, 1.058224], [6.525961, 6.085631, 1.659687], [7.978381, 8.484623, 2.439451], [6.52896, 2.159125, 3.172181], [7.978381, 4.639576, 3.715797], [6.525434, 6.973445, 4.366979], [7.978381, 2.656304, 5.599243], [7.978381, 7.52016, 16.395081], [6.526627, 1.277932, 15.78424], [7.978381, 3.65078, 15.053811], [6.526447, 6.082185, 14.315027], [7.978381, -0.188526, 13.695672], [6.526738, 2.21893, 13.020466], [7.978381, 4.635668, 12.29187], [6.526952, 7.057452, 11.618529], [7.978381, 0.769958, 10.950876], [6.533348, 3.183393, 10.272121], [7.978381, 5.602036, 9.555434], [6.535236, 8.022821, 8.889783], [7.978381, 1.747385, 8.269461], [6.538588, 4.162995, 7.52097], [7.978381, 6.547628, 6.793434], [6.537961, 0.313097, 6.205806]]}, "relaxed_by_dft_angstrom": {"symbols": ["Ag", "Ag", "Ag", "Ag", "Ag", "Ag", "Ag", "Ag", "Ag", "Ag", "Ag", "Ag", "Ag", "Ag", "Ag", "Ag", "Ag", "Ag", "Ag", "Ag", "Ag", "Ag", "Ag", "Ag", "Ag", "Ag", "Ag", "Ag", "Ag", "Ag", "Ag", "Ag", "Ag", "Ag", "Ag", "Ag", "Ag", "Ag", "Ag", "Ag", "Ag", "Ag", "Ag", "Ag", "Ag", "Ag", "Ag", "Ag", "Ag", "Ag", "Ag", "Ag", "Ag", "Ag", "Ag", "Ag", "Ag", "Ag", "Ag", "Ag", "Ag", "Ag", "Ag", "Ag", "Ag", "Ag", "Ag", "Ag", "Ag", "Ag", "Ag", "Ag", "Ag", "Ag", "Ag", "Ag", "Ag", "Ag", "Ag", "Ag", "Ag", "Ag", "Ag", "Ag", "Ag", "Ag", "Ag", "Ag", "Ag", "Ag", "Ag", "Ag", "Ti", "Ag", "Ag", "Ag"], "cell": [[8.707596, 0.0, 0.0], [0.0, 8.707596, 0.0], [0.0, -0.87076, 22.539511]], "positions": [[0.723246, 5.167627, 16.985158], [2.172042, 0.863248, 18.215821], [0.721282, 3.197867, 18.853397], [2.173581, 5.687946, 19.394424], [0.721537, -0.657499, 20.129289], [2.172352, 1.753822, 20.912505], [0.723683, 4.218925, 21.517094], [2.175133, 6.644559, 22.163724], [0.721091, 1.188637, 0.408238], [2.173657, 3.617145, 1.054654], [0.724764, 6.082872, 1.660449], [2.174256, 8.492695, 2.448763], [0.722947, 2.149513, 3.169821], [2.177389, 4.634495, 3.718386], [0.725427, 6.965099, 4.359643], [2.167109, 2.662798, 5.590319], [2.171916, 7.526886, 16.405824], [0.721446, 1.281225, 15.793422], [2.17361, 3.645306, 15.06948], [0.72335, 6.085913, 14.321901], [2.175298, -0.183579, 13.691131], [0.723313, 2.219718, 13.024057], [2.17746, 4.64043, 12.306043], [0.720784, 7.057156, 11.620986], [2.169837, 0.765859, 10.953538], [0.719821, 3.187945, 10.276098], [2.175676, 5.597034, 9.557537], [0.718251, 8.013403, 8.883189], [2.163265, 1.743023, 8.25475], [0.715985, 4.17983, 7.508087], [2.177308, 6.554266, 6.785652], [0.720374, 0.306393, 6.177526], [3.624583, 5.166912, 16.985014], [5.077124, 0.863248, 18.215821], [3.624583, 3.197171, 18.855101], [5.075585, 5.687946, 19.394424], [3.624583, -0.655561, 20.125977], [5.076814, 1.753822, 20.912505], [3.624583, 4.218125, 21.514063], [5.074033, 6.644559, 22.163724], [3.624583, 1.193506, 0.412384], [5.075509, 3.617145, 1.054654], [3.624583, 6.081406, 1.659041], [5.07491, 8.492695, 2.448763], [3.624583, 2.149068, 3.185793], [5.071777, 4.634495, 3.718386], [3.624583, 6.973783, 4.362215], [5.082057, 2.662798, 5.590319], [5.07725, 7.526886, 16.405824], [3.624583, 1.282932, 15.793544], [5.075556, 3.645306, 15.06948], [3.624583, 6.09201, 14.329919], [5.073868, -0.183579, 13.691131], [3.624583, 2.224788, 13.018359], [5.071707, 4.64043, 12.306043], [3.624583, 7.061629, 11.617036], [5.07933, 0.765859, 10.953538], [3.624583, 3.184302, 10.27697], [5.07349, 5.597034, 9.557537], [3.624583, 8.009549, 8.882445], [5.085901, 1.743023, 8.25475], [3.624583, 4.183173, 7.50402], [5.071858, 6.554266, 6.785652], [3.624583, 0.312954, 6.171821], [6.52592, 5.167627, 16.985158], [7.978381, 0.86115, 18.215196], [6.527884, 3.197867, 18.853397], [7.978381, 5.686137, 19.394617], [6.527629, -0.657499, 20.129289], [7.978381, 1.756035, 20.914641], [6.525483, 4.218925, 21.517094], [7.978381, 6.640227, 22.16483], [6.528075, 1.188637, 0.408238], [7.978381, 3.617719, 1.057385], [6.524403, 6.082872, 1.660449], [7.978381, 8.489002, 2.451106], [6.526219, 2.149513, 3.169821], [7.978381, 4.638938, 3.713715], [6.523739, 6.965099, 4.359643], [7.978381, 2.660886, 5.57832], [7.978381, 7.521945, 16.409438], [6.52772, 1.281225, 15.793422], [7.978381, 3.645665, 15.072031], [6.525816, 6.085913, 14.321901], [7.978381, -0.186614, 13.703106], [6.525854, 2.219718, 13.024057], [7.978381, 4.631426, 12.305666], [6.528382, 7.057156, 11.620986], [7.978381, 0.7677, 10.955625], [6.529346, 3.187945, 10.276098], [7.978381, 5.600983, 9.559149], [6.530915, 8.013403, 8.883189], [7.978381, 1.744771, 8.242887], [6.533182, 4.17983, 7.508087], [7.978381, 6.545351, 6.783581], [6.528792, 0.306393, 6.177526]]}}, {"cell": "Σ9(221) tilt boundary with one Ti", "site": "in place of one Ag, 0.2 Å from site 3, with like sites only 2.90 Å apart, 11 neighbours at 2.72–3.27 Å and the next at 3.83, +1.4 µB", "energy_from_the_grain_eV": 0.086, "dft_version": "0.2.0", "k_mesh": [4, 4, 2], "energy_eV": -724873.6560067663, "stress_GPa": [[0.8672, -0.0, -0.0], [-0.0, -0.2324, -0.0361], [-0.0, -0.0361, -0.0144]], "total_site_moment_bohr_magnetons": 1.58, "start_made_by": "relaxation in the learned potential PET-OMat", "start_angstrom": {"symbols": ["Ag", "Ag", "Ag", "Ag", "Ag", "Ag", "Ag", "Ag", "Ag", "Ag", "Ag", "Ag", "Ag", "Ag", "Ag", "Ag", "Ag", "Ag", "Ag", "Ag", "Ag", "Ag", "Ag", "Ag", "Ag", "Ag", "Ag", "Ag", "Ag", "Ag", "Ag", "Ag", "Ag", "Ag", "Ag", "Ag", "Ag", "Ag", "Ag", "Ag", "Ag", "Ag", "Ag", "Ag", "Ag", "Ag", "Ag", "Ag", "Ag", "Ag", "Ag", "Ag", "Ag", "Ag", "Ag", "Ag", "Ag", "Ag", "Ag", "Ag", "Ag", "Ag", "Ag", "Ti", "Ag", "Ag", "Ag", "Ag", "Ag", "Ag", "Ag", "Ag", "Ag", "Ag", "Ag", "Ag", "Ag", "Ag", "Ag", "Ag", "Ag", "Ag", "Ag", "Ag", "Ag", "Ag", "Ag", "Ag", "Ag", "Ag", "Ag", "Ag", "Ag", "Ag", "Ag", "Ag"], "cell": [[8.707596, 0.0, 0.0], [0.0, 8.707596, 0.0], [0.0, -0.87076, 22.539511]], "positions": [[0.723258, 5.164897, 16.987929], [2.17401, 0.84788, 18.216235], [0.72207, 3.184885, 18.86657], [2.172597, 5.665106, 19.40555], [0.721959, -0.665219, 20.141864], [2.172965, 1.7362, 20.922107], [0.72048, 4.200877, 21.526302], [2.173101, 6.631251, 22.170331], [0.724988, 1.171937, 0.43023], [2.175591, 3.595714, 1.054691], [0.720026, 6.067712, 1.66026], [2.179897, 8.4713, 2.470074], [0.717256, 2.127546, 3.193422], [2.172107, 4.618732, 3.684484], [0.727729, 6.95135, 4.374284], [2.165083, 2.679974, 5.596365], [2.173837, 7.524603, 16.381243], [0.722979, 1.28519, 15.791781], [2.173739, 3.657719, 15.053083], [0.723301, 6.089601, 14.315451], [2.173611, -0.174226, 13.683485], [0.722141, 2.231292, 13.01835], [2.173709, 4.650919, 12.284859], [0.723104, 7.077042, 11.614852], [2.173573, 0.783184, 10.950476], [0.721704, 3.207421, 10.278405], [2.17674, 5.629852, 9.549513], [0.724435, 8.032452, 8.877901], [2.181633, 1.746937, 8.234867], [0.717622, 4.19427, 7.526866], [2.184287, 6.589165, 6.790953], [0.741739, 0.317559, 6.16165], [3.624583, 5.165326, 16.990053], [5.075156, 0.84788, 18.216235], [3.624583, 3.183539, 18.866346], [5.076569, 5.665106, 19.40555], [3.624583, -0.666383, 20.142566], [5.076202, 1.7362, 20.922107], [3.624583, 4.203617, 21.521278], [5.076065, 6.631251, 22.170331], [3.624583, 1.178052, 0.43298], [5.073575, 3.595714, 1.054691], [3.624583, 6.06636, 1.654138], [5.069269, 8.4713, 2.470074], [3.624583, 2.112438, 3.229737], [5.07706, 4.618732, 3.684484], [3.624583, 6.947605, 4.377657], [5.084084, 2.679974, 5.596365], [5.075329, 7.524603, 16.381243], [3.624583, 1.285457, 15.787858], [5.075427, 3.657719, 15.053083], [3.624583, 6.086802, 14.316519], [5.075555, -0.174226, 13.683485], [3.624583, 2.233446, 13.01245], [5.075458, 4.650919, 12.284859], [3.624583, 7.076499, 11.615304], [5.075594, 0.783184, 10.950476], [3.624583, 3.207107, 10.266441], [5.072427, 5.629852, 9.549513], [3.624583, 8.048549, 8.850819], [5.067533, 1.746937, 8.234867], [3.624583, 4.198972, 7.506329], [5.064879, 6.589165, 6.790953], [3.624583, 0.34379, 6.120659], [6.525908, 5.164897, 16.987929], [7.978381, 0.849656, 18.215284], [6.527096, 3.184885, 18.86657], [7.978381, 5.667053, 19.401529], [6.527207, -0.665219, 20.141864], [7.978381, 1.735053, 20.92212], [6.528686, 4.200877, 21.526302], [7.978381, 6.628651, 22.164395], [6.524178, 1.171937, 0.43023], [7.978381, 3.591088, 1.061994], [6.52914, 6.067712, 1.66026], [7.978381, 8.458912, 2.446821], [6.53191, 2.127546, 3.193422], [7.978381, 4.629019, 3.709188], [6.521437, 6.95135, 4.374284], [7.978381, 2.67846, 5.601964], [7.978381, 7.522315, 16.386475], [6.526187, 1.28519, 15.791781], [7.978381, 3.655986, 15.057702], [6.525865, 6.089601, 14.315451], [7.978381, -0.174716, 13.689399], [6.527025, 2.231292, 13.01835], [7.978381, 4.652315, 12.297132], [6.526063, 7.077042, 11.614852], [7.978381, 0.781601, 10.951833], [6.527462, 3.207421, 10.278405], [7.978381, 5.63121, 9.558417], [6.524732, 8.032452, 8.877901], [7.978381, 1.751547, 8.259849], [6.531544, 4.19427, 7.526866], [7.978381, 6.562613, 6.792694], [6.507427, 0.317559, 6.16165]]}, "relaxed_by_dft_angstrom": {"symbols": ["Ag", "Ag", "Ag", "Ag", "Ag", "Ag", "Ag", "Ag", "Ag", "Ag", "Ag", "Ag", "Ag", "Ag", "Ag", "Ag", "Ag", "Ag", "Ag", "Ag", "Ag", "Ag", "Ag", "Ag", "Ag", "Ag", "Ag", "Ag", "Ag", "Ag", "Ag", "Ag", "Ag", "Ag", "Ag", "Ag", "Ag", "Ag", "Ag", "Ag", "Ag", "Ag", "Ag", "Ag", "Ag", "Ag", "Ag", "Ag", "Ag", "Ag", "Ag", "Ag", "Ag", "Ag", "Ag", "Ag", "Ag", "Ag", "Ag", "Ag", "Ag", "Ag", "Ag", "Ti", "Ag", "Ag", "Ag", "Ag", "Ag", "Ag", "Ag", "Ag", "Ag", "Ag", "Ag", "Ag", "Ag", "Ag", "Ag", "Ag", "Ag", "Ag", "Ag", "Ag", "Ag", "Ag", "Ag", "Ag", "Ag", "Ag", "Ag", "Ag", "Ag", "Ag", "Ag", "Ag"], "cell": [[8.707596, 0.0, 0.0], [0.0, 8.707596, 0.0], [0.0, -0.87076, 22.539511]], "positions": [[0.721166, 5.169389, 16.990303], [2.17403, 0.845489, 18.221589], [0.723121, 3.187174, 18.854053], [2.171355, 5.675941, 19.399068], [0.72015, -0.669841, 20.134224], [2.172279, 1.736589, 20.914771], [0.720889, 4.202267, 21.521739], [2.171274, 6.632102, 22.169332], [0.722395, 1.170617, 0.424707], [2.17574, 3.590718, 1.047793], [0.720424, 6.07219, 1.661684], [2.18444, 8.475457, 2.478903], [0.716116, 2.122009, 3.194126], [2.160499, 4.609367, 3.669926], [0.733925, 6.963755, 4.378785], [2.150851, 2.710259, 5.600858], [2.173462, 7.528425, 16.393309], [0.723094, 1.290988, 15.799477], [2.173708, 3.653321, 15.07136], [0.722906, 6.094326, 14.323921], [2.175218, -0.173323, 13.689864], [0.723592, 2.230741, 13.021026], [2.173784, 4.649319, 12.301123], [0.722723, 7.076753, 11.620529], [2.175248, 0.779537, 10.944645], [0.724536, 3.2056, 10.280568], [2.177307, 5.626028, 9.561484], [0.727069, 8.028897, 8.878286], [2.186827, 1.746488, 8.227176], [0.716136, 4.196688, 7.536895], [2.178108, 6.571034, 6.785067], [0.722046, 0.322456, 6.176749], [3.624583, 5.172505, 16.990394], [5.075136, 0.845489, 18.221589], [3.624583, 3.183969, 18.844723], [5.077811, 5.675941, 19.399068], [3.624583, -0.672126, 20.13682], [5.076887, 1.736589, 20.914771], [3.624583, 4.204036, 21.499551], [5.077892, 6.632102, 22.169332], [3.624583, 1.175397, 0.427282], [5.073426, 3.590718, 1.047793], [3.624583, 6.057811, 1.633117], [5.064726, 8.475457, 2.478903], [3.624583, 2.108072, 3.238533], [5.088667, 4.609367, 3.669926], [3.624583, 6.877181, 4.347135], [5.098315, 2.710259, 5.600858], [5.075704, 7.528425, 16.393309], [3.624583, 1.28972, 15.797346], [5.075458, 3.653321, 15.07136], [3.624583, 6.091314, 14.320075], [5.073948, -0.173323, 13.689864], [3.624583, 2.233206, 13.017112], [5.075382, 4.649319, 12.301123], [3.624583, 7.079064, 11.609737], [5.073918, 0.779537, 10.944645], [3.624583, 3.202972, 10.271515], [5.071859, 5.626028, 9.561484], [3.624583, 8.044724, 8.822704], [5.062339, 1.746488, 8.227176], [3.624583, 4.205674, 7.512317], [5.071058, 6.571034, 6.785067], [3.624583, 0.335919, 5.984904], [6.528, 5.169389, 16.990303], [7.978381, 0.852925, 18.219163], [6.526045, 3.187174, 18.854053], [7.978381, 5.671812, 19.404481], [6.529016, -0.669841, 20.134224], [7.978381, 1.739625, 20.917914], [6.528277, 4.202267, 21.521739], [7.978381, 6.6296, 22.171039], [6.526771, 1.170617, 0.424707], [7.978381, 3.594893, 1.067875], [6.528742, 6.07219, 1.661684], [7.978381, 8.465513, 2.459987], [6.533051, 2.122009, 3.194126], [7.978381, 4.638282, 3.721587], [6.515241, 6.963755, 4.378785], [7.978381, 2.688697, 5.606844], [7.978381, 7.52777, 16.402064], [6.526072, 1.290988, 15.799477], [7.978381, 3.651596, 15.071834], [6.52626, 6.094326, 14.323921], [7.978381, -0.173978, 13.698977], [6.525574, 2.230741, 13.021026], [7.978381, 4.647979, 12.30788], [6.526443, 7.076753, 11.620529], [7.978381, 0.780392, 10.958934], [6.52463, 3.2056, 10.280568], [7.978381, 5.629971, 9.569092], [6.522098, 8.028897, 8.878286], [7.978381, 1.75088, 8.268964], [6.53303, 4.196688, 7.536895], [7.978381, 6.551264, 6.790217], [6.527121, 0.322456, 6.176749]]}}, {"cell": "clean Σ5(100) twist boundary", "dft_version": "0.2.0", "k_mesh": [4, 4, 2], "energy_eV": -760389.0121489483, "stress_GPa": [[1.06, -0.0286, 0.0035], [-0.0286, 1.1029, 0.0017], [0.0035, 0.0017, 0.3469]], "total_site_moment_bohr_magnetons": 0.0, "start_made_by": "relaxation in the learned potential PET-OMat", "start_angstrom": {"symbols": ["Ag", "Ag", "Ag", "Ag", "Ag", "Ag", "Ag", "Ag", "Ag", "Ag", "Ag", "Ag", "Ag", "Ag", "Ag", "Ag", "Ag", "Ag", "Ag", "Ag", "Ag", "Ag", "Ag", "Ag", "Ag", "Ag", "Ag", "Ag", "Ag", "Ag", "Ag", "Ag", "Ag", "Ag", "Ag", "Ag", "Ag", "Ag", "Ag", "Ag", "Ag", "Ag", "Ag", "Ag", "Ag", "Ag", "Ag", "Ag", "Ag", "Ag", "Ag", "Ag", "Ag", "Ag", "Ag", "Ag", "Ag", "Ag", "Ag", "Ag", "Ag", "Ag", "Ag", "Ag", "Ag", "Ag", "Ag", "Ag", "Ag", "Ag", "Ag", "Ag", "Ag", "Ag", "Ag", "Ag", "Ag", "Ag", "Ag", "Ag", "Ag", "Ag", "Ag", "Ag", "Ag", "Ag", "Ag", "Ag", "Ag", "Ag", "Ag", "Ag", "Ag", "Ag", "Ag", "Ag", "Ag", "Ag", "Ag", "Ag"], "cell": [[8.707596, -2.902532, 0.0], [2.902532, 8.707596, 0.0], [2.322026, 1.161013, 21.199068]], "positions": [[11.021211, 4.079211, 16.88076], [5.206446, 4.1582, 17.155065], [5.296016, 6.994522, 17.153913], [2.237293, 1.16633, 17.154943], [11.03289, 1.100667, 17.155405], [12.455213, 5.500447, 19.139728], [6.668747, 5.534104, 19.210138], [9.589259, 2.657854, 19.149111], [3.795747, 2.606174, 19.139265], [3.732892, 5.552141, 19.139755], [-0.008127, 0.016319, 0.010571], [8.709951, 0.014754, 0.010355], [8.705249, 2.922838, 0.026208], [5.210651, 4.075877, 21.194002], [2.883923, 5.822948, 0.010787], [1.460686, 1.498269, 2.080482], [10.183007, 1.446574, 2.080454], [10.120153, 4.392542, 2.080945], [4.32664, 4.340861, 2.071099], [7.247153, 1.464612, 2.010072], [2.894688, 2.919504, 4.33945], [2.883009, 5.898048, 4.064805], [11.678606, 5.832385, 4.065267], [8.619883, 0.004194, 4.066297], [8.709453, 2.840515, 4.065145], [4.288993, 7.327638, 14.664679], [9.570921, -0.274099, 14.938984], [9.044216, 3.734495, 14.664339], [11.366513, 2.102775, 14.664801], [4.868726, 3.152712, 14.665831], [9.279566, 1.719918, 12.680479], [2.859581, 2.92118, 12.670633], [11.018485, 4.080808, 12.609606], [4.670999, 5.236505, 12.680016], [12.765568, 6.440314, 12.679989], [11.311748, 2.048092, 10.610105], [4.931215, 3.218429, 10.609889], [4.352328, 7.274881, 10.625742], [9.563571, -0.276166, 10.594468], [8.984685, 3.780286, 10.610321], [4.636334, 5.278797, 8.539731], [1.150331, 0.558401, 8.540221], [9.2449, 1.762211, 8.540194], [2.897414, 2.917907, 8.610604], [11.056318, 4.077535, 8.549577], [9.626907, -0.328923, 6.555531], [9.047174, 3.846004, 6.554378], [2.549387, 4.89594, 6.555409], [4.871683, 3.26422, 6.555871], [4.344979, 7.272814, 6.281226], [5.216147, 1.176679, 16.88076], [11.01151, 7.060732, 17.155065], [8.198548, 1.189458, 17.153913], [8.042357, 4.068862, 17.154943], [8.130358, 6.905731, 17.155405], [6.650149, 2.597915, 19.139728], [9.571279, -0.27096, 19.210138], [6.686728, 8.462918, 19.149111], [9.600811, 5.508705, 19.139265], [6.635424, -0.252923, 19.139755], [5.796937, 2.918851, 0.010571], [5.807419, 5.819818, 0.010355], [2.900185, 0.020306, 0.026208], [11.015715, 6.978409, 21.194002], [5.786455, 0.017884, 0.010787], [7.26575, 4.400801, 2.080482], [7.280476, 7.251638, 2.080454], [4.315089, 1.49001, 2.080945], [7.229172, -1.464203, 2.071099], [4.344621, 7.269675, 2.010072], [8.699752, 5.822036, 4.33945], [5.785541, 0.092984, 4.064805], [5.873543, 2.929853, 4.065267], [5.717351, 5.809258, 4.066297], [2.904389, -0.062016, 4.065145], [7.191525, 1.522574, 14.664679], [6.668389, 5.530965, 14.938984], [3.239152, 0.831964, 14.664339], [8.463981, 7.907839, 14.664801], [10.673789, 6.055243, 14.665831], [6.377034, 7.524982, 12.680479], [8.664645, 5.823712, 12.670633], [5.213421, 1.178276, 12.609606], [7.573531, -0.568559, 12.680016], [6.960504, 3.537782, 12.679989], [5.506684, -0.85444, 10.610105], [10.736278, 6.120961, 10.609889], [7.25486, 1.469817, 10.625742], [6.661039, 5.528898, 10.594468], [3.179621, 0.877754, 10.610321], [7.538866, -0.526266, 8.539731], [6.955395, 3.460933, 8.540221], [6.342368, 7.567275, 8.540194], [8.702478, 5.820439, 8.610604], [5.251254, 1.175003, 8.549577], [6.724375, 5.476141, 6.555531], [3.24211, 0.943472, 6.554378], [5.451919, -0.909124, 6.555409], [10.676747, 6.166752, 6.555871], [7.247511, 1.46775, 6.281226]]}, "relaxed_by_dft_angstrom": {"symbols": ["Ag", "Ag", "Ag", "Ag", "Ag", "Ag", "Ag", "Ag", "Ag", "Ag", "Ag", "Ag", "Ag", "Ag", "Ag", "Ag", "Ag", "Ag", "Ag", "Ag", "Ag", "Ag", "Ag", "Ag", "Ag", "Ag", "Ag", "Ag", "Ag", "Ag", "Ag", "Ag", "Ag", "Ag", "Ag", "Ag", "Ag", "Ag", "Ag", "Ag", "Ag", "Ag", "Ag", "Ag", "Ag", "Ag", "Ag", "Ag", "Ag", "Ag", "Ag", "Ag", "Ag", "Ag", "Ag", "Ag", "Ag", "Ag", "Ag", "Ag", "Ag", "Ag", "Ag", "Ag", "Ag", "Ag", "Ag", "Ag", "Ag", "Ag", "Ag", "Ag", "Ag", "Ag", "Ag", "Ag", "Ag", "Ag", "Ag", "Ag", "Ag", "Ag", "Ag", "Ag", "Ag", "Ag", "Ag", "Ag", "Ag", "Ag", "Ag", "Ag", "Ag", "Ag", "Ag", "Ag", "Ag", "Ag", "Ag", "Ag"], "cell": [[8.707596, -2.902532, 0.0], [2.902532, 8.707596, 0.0], [2.322026, 1.161013, 21.199068]], "positions": [[11.021211, 4.079211, 16.88076], [5.206446, 4.1582, 17.155065], [5.296016, 6.994522, 17.153913], [2.237293, 1.16633, 17.154943], [11.03289, 1.100667, 17.155405], [12.455213, 5.500447, 19.139728], [6.668747, 5.534104, 19.210138], [9.58926, 2.657854, 19.149111], [3.795747, 2.606173, 19.139265], [3.732892, 5.552141, 19.139755], [-0.008127, 0.016319, 0.010571], [8.709951, 0.014754, 0.010355], [8.705249, 2.922838, 0.026208], [5.210651, 4.075877, 21.194002], [2.883923, 5.822948, 0.010787], [1.460686, 1.498269, 2.080482], [10.183007, 1.446574, 2.080455], [10.120153, 4.392542, 2.080945], [4.32664, 4.340861, 2.071099], [7.247153, 1.464611, 2.010072], [2.894688, 2.919504, 4.33945], [2.883009, 5.898048, 4.064805], [11.678607, 5.832385, 4.065267], [8.619883, 0.004194, 4.066297], [8.709453, 2.840515, 4.065145], [4.288993, 7.327638, 14.664679], [9.570921, -0.274099, 14.938984], [9.044217, 3.734495, 14.664339], [11.366513, 2.102775, 14.664801], [4.868726, 3.152711, 14.665831], [9.279566, 1.719918, 12.680479], [2.859581, 2.92118, 12.670633], [11.018485, 4.080808, 12.609606], [4.670999, 5.236505, 12.680016], [12.765568, 6.440314, 12.679989], [11.311748, 2.048092, 10.610105], [4.931215, 3.218429, 10.609889], [4.352328, 7.274881, 10.625742], [9.563571, -0.276166, 10.594468], [8.984685, 3.780286, 10.610321], [4.636334, 5.278797, 8.539731], [1.150331, 0.558401, 8.540221], [9.2449, 1.762211, 8.540194], [2.897414, 2.917907, 8.610604], [11.056318, 4.077535, 8.549577], [9.626907, -0.328923, 6.555531], [9.047174, 3.846004, 6.554379], [2.549387, 4.89594, 6.555409], [4.871683, 3.26422, 6.555871], [4.344979, 7.272814, 6.281226], [5.216147, 1.176679, 16.88076], [11.01151, 7.060732, 17.155065], [8.198548, 1.189458, 17.153913], [8.042357, 4.068862, 17.154943], [8.130358, 6.905731, 17.155405], [6.650149, 2.597915, 19.139728], [9.571279, -0.27096, 19.210138], [6.686728, 8.462918, 19.149111], [9.600811, 5.508705, 19.139265], [6.635424, -0.252923, 19.139755], [5.796937, 2.918851, 0.010571], [5.807419, 5.819818, 0.010355], [2.900185, 0.020306, 0.026208], [11.015715, 6.978409, 21.194002], [5.786455, 0.017884, 0.010787], [7.26575, 4.400801, 2.080482], [7.280475, 7.251638, 2.080455], [4.315089, 1.49001, 2.080945], [7.229172, -1.464203, 2.071099], [4.344621, 7.269675, 2.010072], [8.699752, 5.822036, 4.33945], [5.785541, 0.092984, 4.064805], [5.873543, 2.929853, 4.065267], [5.717351, 5.809258, 4.066297], [2.904389, -0.062017, 4.065145], [7.191525, 1.522574, 14.664679], [6.668389, 5.530965, 14.938984], [3.239153, 0.831963, 14.664339], [8.463981, 7.907839, 14.664801], [10.67379, 6.055243, 14.665831], [6.377034, 7.524982, 12.680479], [8.664645, 5.823712, 12.670633], [5.213421, 1.178276, 12.609606], [7.573531, -0.568559, 12.680016], [6.960504, 3.537782, 12.679989], [5.506684, -0.85444, 10.610105], [10.736279, 6.120961, 10.609889], [7.25486, 1.469817, 10.625742], [6.661039, 5.528898, 10.594468], [3.179621, 0.877754, 10.610321], [7.538866, -0.526267, 8.539731], [6.955395, 3.460933, 8.540221], [6.342368, 7.567275, 8.540194], [8.702478, 5.820439, 8.610604], [5.251254, 1.175003, 8.549577], [6.724375, 5.476141, 6.555531], [3.24211, 0.943472, 6.554379], [5.451919, -0.909124, 6.555409], [10.676747, 6.166752, 6.555871], [7.247511, 1.46775, 6.281226]]}}, {"cell": "Σ5(100) twist boundary with one Ti", "site": "in place of one Ag, 0.0 Å from site 3, with like sites only 2.85 Å apart, 12 neighbours at 2.85–3.02 Å and the next at 4.03, +1.3 µB", "energy_from_the_grain_eV": -0.08, "dft_version": "0.2.0", "k_mesh": [4, 4, 2], "energy_eV": -755288.8696049677, "stress_GPa": [[1.1043, -0.0286, 0.0242], [-0.0286, 1.1122, -0.0204], [0.0242, -0.0204, 0.3192]], "total_site_moment_bohr_magnetons": 1.42, "start_made_by": "relaxation in the learned potential PET-OMat", "start_angstrom": {"symbols": ["Ag", "Ag", "Ag", "Ag", "Ag", "Ag", "Ag", "Ag", "Ag", "Ag", "Ag", "Ag", "Ag", "Ag", "Ag", "Ag", "Ag", "Ag", "Ag", "Ag", "Ag", "Ag", "Ag", "Ag", "Ag", "Ag", "Ag", "Ag", "Ag", "Ag", "Ag", "Ag", "Ag", "Ag", "Ag", "Ag", "Ag", "Ag", "Ag", "Ag", "Ag", "Ag", "Ag", "Ag", "Ag", "Ag", "Ag", "Ag", "Ag", "Ag", "Ag", "Ag", "Ag", "Ag", "Ag", "Ag", "Ag", "Ag", "Ag", "Ag", "Ag", "Ag", "Ag", "Ag", "Ag", "Ag", "Ag", "Ag", "Ag", "Ag", "Ag", "Ag", "Ag", "Ag", "Ag", "Ag", "Ag", "Ag", "Ag", "Ag", "Ag", "Ti", "Ag", "Ag", "Ag", "Ag", "Ag", "Ag", "Ag", "Ag", "Ag", "Ag", "Ag", "Ag", "Ag", "Ag", "Ag", "Ag", "Ag", "Ag"], "cell": [[8.707596, -2.902532, 0.0], [2.902532, 8.707596, 0.0], [2.322026, 1.161013, 21.199068]], "positions": [[11.020172, 4.090067, 16.882087], [5.195214, 4.181147, 17.152376], [5.290157, 7.016357, 17.154234], [2.22836, 1.186007, 17.150034], [11.021675, 1.122848, 17.157818], [12.447782, 5.521076, 19.140115], [6.662926, 5.554006, 19.208714], [9.582329, 2.680444, 19.148471], [3.787587, 2.625727, 19.141591], [3.72747, 5.571628, 19.141761], [-0.013044, 0.032509, 0.013306], [8.703959, 0.034612, 0.012846], [8.700645, 2.941962, 0.030421], [5.20611, 4.094898, 21.196808], [2.879517, 5.84117, 0.011934], [1.455092, 1.51651, 2.083551], [10.180564, 1.464142, 2.086427], [10.118377, 4.409332, 2.087602], [4.322515, 4.358105, 2.077584], [7.24175, 1.480689, 2.015304], [2.893925, 2.928074, 4.347601], [2.880116, 5.913561, 4.076379], [11.674711, 5.851754, 4.073982], [8.61758, 0.023718, 4.074026], [8.70477, 2.858091, 4.068895], [4.299155, 7.306721, 14.657618], [9.573188, -0.269724, 14.937889], [9.03622, 3.740886, 14.655647], [11.370171, 2.095626, 14.66167], [4.873411, 3.139544, 14.66971], [9.288642, 1.714774, 12.684321], [2.864817, 2.907366, 12.679383], [11.014663, 4.080405, 12.61598], [4.68206, 5.219141, 12.683649], [12.769074, 6.43207, 12.688055], [11.317291, 2.037295, 10.621245], [4.937554, 3.205949, 10.620145], [4.359965, 7.26348, 10.634578], [9.568568, -0.2883, 10.604068], [8.984979, 3.773849, 10.626928], [4.636267, 5.27009, 8.547092], [1.162265, 0.545123, 8.547115], [9.247799, 1.742924, 8.54462], [2.901244, 2.908107, 8.621381], [11.061151, 4.061938, 8.559794], [9.631115, -0.352893, 6.557738], [9.047829, 3.83666, 6.568975], [2.544864, 4.884892, 6.559504], [4.873513, 3.261669, 6.566236], [4.348591, 7.269016, 6.287919], [5.213724, 1.196144, 16.883105], [11.002764, 7.081158, 17.156334], [8.194176, 1.212491, 17.153072], [8.038409, 4.092571, 17.152375], [8.122184, 6.930623, 17.158158], [6.645614, 2.621821, 19.13878], [9.566399, -0.252703, 19.211947], [6.681325, 8.483664, 19.147624], [9.594885, 5.529691, 19.141515], [6.630057, -0.231116, 19.140654], [5.791392, 2.938613, 0.015736], [5.802575, 5.838562, 0.013477], [2.895667, 0.040264, 0.02782], [11.011046, 6.998453, 21.200022], [5.781933, 0.037506, 0.011153], [7.261698, 4.418547, 2.085597], [7.276761, 7.270791, 2.085865], [4.310686, 1.506517, 2.086847], [7.225575, -1.445414, 2.077744], [4.339986, 7.285815, 2.013858], [8.69933, 5.832918, 4.347821], [5.777363, 0.107733, 4.078272], [5.871052, 2.944957, 4.072433], [5.717416, 5.824992, 4.07364], [2.894607, -0.046247, 4.06861], [7.191192, 1.50684, 14.65903], [6.711819, 5.5354, 14.908681], [3.244953, 0.807428, 14.669511], [8.479474, 7.871845, 14.649407], [10.681326, 6.041424, 14.665753], [6.400064, 7.499779, 12.683778], [8.68469, 5.802728, 12.672446], [5.212475, 1.159604, 12.615698], [7.573294, -0.59299, 12.682653], [6.974143, 3.537088, 12.686806], [5.518612, -0.876223, 10.631143], [10.731993, 6.102497, 10.6275], [7.260428, 1.458123, 10.634587], [6.677689, 5.521293, 10.614711], [3.185213, 0.865481, 10.619868], [7.546764, -0.538382, 8.549325], [6.958814, 3.452593, 8.550379], [6.349937, 7.557064, 8.548707], [8.705895, 5.809772, 8.62465], [5.259376, 1.169147, 8.558175], [6.727693, 5.467905, 6.564369], [3.258182, 0.935151, 6.562056], [5.462398, -0.918819, 6.568473], [10.679403, 6.148817, 6.573916], [7.250964, 1.465034, 6.288287]]}, "relaxed_by_dft_angstrom": {"symbols": ["Ag", "Ag", "Ag", "Ag", "Ag", "Ag", "Ag", "Ag", "Ag", "Ag", "Ag", "Ag", "Ag", "Ag", "Ag", "Ag", "Ag", "Ag", "Ag", "Ag", "Ag", "Ag", "Ag", "Ag", "Ag", "Ag", "Ag", "Ag", "Ag", "Ag", "Ag", "Ag", "Ag", "Ag", "Ag", "Ag", "Ag", "Ag", "Ag", "Ag", "Ag", "Ag", "Ag", "Ag", "Ag", "Ag", "Ag", "Ag", "Ag", "Ag", "Ag", "Ag", "Ag", "Ag", "Ag", "Ag", "Ag", "Ag", "Ag", "Ag", "Ag", "Ag", "Ag", "Ag", "Ag", "Ag", "Ag", "Ag", "Ag", "Ag", "Ag", "Ag", "Ag", "Ag", "Ag", "Ag", "Ag", "Ag", "Ag", "Ag", "Ag", "Ti", "Ag", "Ag", "Ag", "Ag", "Ag", "Ag", "Ag", "Ag", "Ag", "Ag", "Ag", "Ag", "Ag", "Ag", "Ag", "Ag", "Ag", "Ag"], "cell": [[8.707596, -2.902532, 0.0], [2.902532, 8.707596, 0.0], [2.322026, 1.161013, 21.199068]], "positions": [[11.021096, 4.090688, 16.880415], [5.194067, 4.180709, 17.152924], [5.282023, 7.019, 17.16169], [2.228871, 1.185368, 17.156147], [11.021723, 1.125941, 17.161814], [12.444386, 5.525594, 19.145071], [6.659171, 5.552745, 19.217102], [9.583415, 2.679683, 19.157934], [3.784774, 2.625047, 19.143622], [3.727646, 5.571067, 19.145787], [-0.013999, 0.032715, 0.015457], [8.703547, 0.032084, 0.014385], [8.703859, 2.941551, 0.031791], [5.20199, 4.094418, 21.200066], [2.877007, 5.842955, 0.013838], [1.454216, 1.513121, 2.08074], [10.178175, 1.463674, 2.087391], [10.120224, 4.408248, 2.092433], [4.322582, 4.358906, 2.072401], [7.241959, 1.481106, 2.00991], [2.894116, 2.926571, 4.349178], [2.883376, 5.907648, 4.073299], [11.673527, 5.849499, 4.070756], [8.6207, 0.02201, 4.071642], [8.704491, 2.857357, 4.06928], [4.303074, 7.309615, 14.664478], [9.577757, -0.268109, 14.949592], [9.038201, 3.733554, 14.672204], [11.374888, 2.093236, 14.667539], [4.87559, 3.142476, 14.676008], [9.290548, 1.716863, 12.686722], [2.866924, 2.908643, 12.677618], [11.022465, 4.076328, 12.615633], [4.686819, 5.220827, 12.684232], [12.767222, 6.433712, 12.687702], [11.317398, 2.037142, 10.617395], [4.9373, 3.207764, 10.614745], [4.36036, 7.265201, 10.629628], [9.567488, -0.290086, 10.600715], [8.988349, 3.768426, 10.617163], [4.635212, 5.268632, 8.538407], [1.164548, 0.546724, 8.538623], [9.249315, 1.74107, 8.535946], [2.901328, 2.907607, 8.61548], [11.062449, 4.063733, 8.556034], [9.631207, -0.352437, 6.547666], [9.053418, 3.834856, 6.558692], [2.547068, 4.887127, 6.551929], [4.877523, 3.260246, 6.558141], [4.349773, 7.268578, 6.278008], [5.213853, 1.198273, 16.889334], [10.996235, 7.081711, 17.154795], [8.19491, 1.217117, 17.159321], [8.042979, 4.096235, 17.160985], [8.115986, 6.934201, 17.168112], [6.644241, 2.625146, 19.142927], [9.562949, -0.254764, 19.218833], [6.681026, 8.482035, 19.157513], [9.595228, 5.530638, 19.147714], [6.63325, -0.231257, 19.146763], [5.791388, 2.938741, 0.017099], [5.804353, 5.835658, 0.01488], [2.897042, 0.040783, 0.026398], [11.010873, 6.997422, 21.209872], [5.779908, 0.038783, 0.013778], [7.26375, 4.414392, 2.087861], [7.273835, 7.269673, 2.086361], [4.310744, 1.506394, 2.086559], [7.22488, -1.445051, 2.077244], [4.342022, 7.285119, 2.008079], [8.70087, 5.829917, 4.352865], [5.778302, 0.102711, 4.073194], [5.866027, 2.942392, 4.069044], [5.720025, 5.822553, 4.07091], [2.893796, -0.043453, 4.065904], [7.195647, 1.506277, 14.668335], [6.692191, 5.533118, 14.935362], [3.242495, 0.816702, 14.677105], [8.478305, 7.882011, 14.669033], [10.690615, 6.046549, 14.672046], [6.392686, 7.508457, 12.688332], [8.678673, 5.802931, 12.67373], [5.212251, 1.158167, 12.614035], [7.573785, -0.58155, 12.68485], [6.970311, 3.522636, 12.687189], [5.515479, -0.872745, 10.620914], [10.735582, 6.107558, 10.618945], [7.260907, 1.457128, 10.628041], [6.672358, 5.51779, 10.607516], [3.186204, 0.86381, 10.614717], [7.545501, -0.538501, 8.540109], [6.960738, 3.451795, 8.54254], [6.349606, 7.553657, 8.541508], [8.705261, 5.808587, 8.619105], [5.2575, 1.170179, 8.552786], [6.726667, 5.465733, 6.554983], [3.261627, 0.93186, 6.552826], [5.462835, -0.917697, 6.558501], [10.683394, 6.14807, 6.564883], [7.249814, 1.46467, 6.278384]]}}, {"cell": "Σ5(100) twist boundary with one Ti", "site": "in place of one Ag, 0.0 Å from site 4, 12 neighbours at 2.86–2.92 Å and the next at 4.07, +1.3 µB", "energy_from_the_grain_eV": -0.032, "dft_version": "0.2.0", "k_mesh": [4, 4, 2], "energy_eV": -755288.821756211, "stress_GPa": [[1.0699, -0.0239, -0.0148], [-0.0239, 1.1385, 0.0158], [-0.0148, 0.0158, 0.2639]], "total_site_moment_bohr_magnetons": 1.43, "start_made_by": "relaxation in the learned potential PET-OMat", "start_angstrom": {"symbols": ["Ag", "Ag", "Ag", "Ag", "Ag", "Ag", "Ag", "Ag", "Ag", "Ag", "Ag", "Ag", "Ag", "Ag", "Ag", "Ag", "Ag", "Ag", "Ag", "Ag", "Ag", "Ag", "Ag", "Ag", "Ag", "Ag", "Ag", "Ag", "Ag", "Ag", "Ag", "Ag", "Ag", "Ag", "Ag", "Ag", "Ag", "Ag", "Ag", "Ag", "Ag", "Ag", "Ag", "Ag", "Ag", "Ag", "Ag", "Ag", "Ag", "Ag", "Ag", "Ag", "Ag", "Ag", "Ag", "Ag", "Ag", "Ag", "Ag", "Ag", "Ag", "Ag", "Ag", "Ag", "Ag", "Ag", "Ag", "Ag", "Ag", "Ag", "Ag", "Ag", "Ag", "Ag", "Ag", "Ag", "Ag", "Ag", "Ag", "Ag", "Ag", "Ag", "Ag", "Ag", "Ag", "Ag", "Ag", "Ag", "Ag", "Ag", "Ag", "Ag", "Ag", "Ti", "Ag", "Ag", "Ag", "Ag", "Ag", "Ag"], "cell": [[8.707596, -2.902532, 0.0], [2.902532, 8.707596, 0.0], [2.322026, 1.161013, 21.199068]], "positions": [[11.025858, 4.086401, 16.880837], [5.218576, 4.169456, 17.159274], [5.305422, 7.008659, 17.150564], [2.246896, 1.179555, 17.162516], [11.044433, 1.111033, 17.160456], [12.464797, 5.510823, 19.144355], [6.676483, 5.54676, 19.213184], [9.597584, 2.667852, 19.151529], [3.805431, 2.617617, 19.144926], [3.742238, 5.564552, 19.142617], [-0.001965, 0.027989, 0.014942], [8.716864, 0.026049, 0.016886], [8.713782, 2.934821, 0.031082], [5.218633, 4.086312, 21.196381], [2.892066, 5.833815, 0.017119], [1.466251, 1.512148, 2.085088], [10.19354, 1.457888, 2.085378], [10.126997, 4.403674, 2.091887], [4.334028, 4.347488, 2.076679], [7.252307, 1.475326, 2.012033], [2.897627, 2.924869, 4.356541], [2.890299, 5.903577, 4.074556], [11.686231, 5.845416, 4.069239], [8.628487, 0.018639, 4.072266], [8.714664, 2.847024, 4.065218], [4.280221, 7.319359, 14.664423], [9.571009, -0.281543, 14.942769], [9.033494, 3.735619, 14.660601], [11.342517, 2.100477, 14.663439], [4.853331, 3.158612, 14.673709], [9.270404, 1.711244, 12.683766], [2.85262, 2.917158, 12.667845], [11.010114, 4.0782, 12.607679], [4.654661, 5.234401, 12.685599], [12.766692, 6.435806, 12.686836], [11.305051, 2.045197, 10.610314], [4.925391, 3.215093, 10.610447], [4.347195, 7.271302, 10.628502], [9.556405, -0.281202, 10.595472], [8.972123, 3.786149, 10.605083], [4.636071, 5.272908, 8.544994], [1.141837, 0.554995, 8.546617], [9.242001, 1.760773, 8.546837], [2.892184, 2.914183, 8.615446], [11.035712, 4.083599, 8.559688], [9.616201, -0.324295, 6.569429], [9.034014, 3.846678, 6.573221], [2.556557, 4.898573, 6.567883], [4.874241, 3.245646, 6.572131], [4.343991, 7.272285, 6.285504], [5.224495, 1.185711, 16.882748], [11.020673, 7.066631, 17.157711], [8.210412, 1.200813, 17.149507], [8.053617, 4.082338, 17.160014], [8.14006, 6.915975, 17.15781], [6.660303, 2.607273, 19.142368], [9.577857, -0.259339, 19.214084], [6.695707, 8.473391, 19.152028], [9.610053, 5.519493, 19.144955], [6.645134, -0.242013, 19.141172], [5.803934, 2.92924, 0.016234], [5.816881, 5.829776, 0.01414], [2.908038, 0.029974, 0.032541], [11.023401, 6.989802, 21.202026], [5.793059, 0.027515, 0.015186], [7.272255, 4.411395, 2.090474], [7.287626, 7.261976, 2.09124], [4.318347, 1.499838, 2.08724], [7.234544, -1.453825, 2.082325], [4.349789, 7.279817, 2.010981], [8.703091, 5.827953, 4.354111], [5.788579, 0.105796, 4.070531], [5.875791, 2.939481, 4.075072], [5.720128, 5.820408, 4.066627], [2.904866, -0.049256, 4.07055], [7.182668, 1.521206, 14.664604], [6.667732, 5.532399, 14.9351], [3.238799, 0.824449, 14.670566], [8.457743, 7.904099, 14.659261], [10.668052, 6.055141, 14.666782], [6.370323, 7.523465, 12.680829], [8.659909, 5.822393, 12.666959], [5.206435, 1.184597, 12.616571], [7.57015, -0.572123, 12.680502], [6.949258, 3.538112, 12.682927], [5.507179, -0.865613, 10.605645], [10.721742, 6.112063, 10.602558], [7.24874, 1.467154, 10.630043], [6.6613, 5.531079, 10.590135], [3.175207, 0.873128, 10.610887], [7.522621, -0.547182, 8.548817], [6.961723, 3.47196, 8.55069], [6.354109, 7.550546, 8.548271], [8.694969, 5.815115, 8.620349], [5.246135, 1.164755, 8.55615], [6.725471, 5.476798, 6.570712], [3.226942, 0.933141, 6.570861], [5.456505, -0.920433, 6.570871], [10.667044, 6.150734, 6.574609], [7.247094, 1.465899, 6.287342]]}, "relaxed_by_dft_angstrom": {"symbols": ["Ag", "Ag", "Ag", "Ag", "Ag", "Ag", "Ag", "Ag", "Ag", "Ag", "Ag", "Ag", "Ag", "Ag", "Ag", "Ag", "Ag", "Ag", "Ag", "Ag", "Ag", "Ag", "Ag", "Ag", "Ag", "Ag", "Ag", "Ag", "Ag", "Ag", "Ag", "Ag", "Ag", "Ag", "Ag", "Ag", "Ag", "Ag", "Ag", "Ag", "Ag", "Ag", "Ag", "Ag", "Ag", "Ag", "Ag", "Ag", "Ag", "Ag", "Ag", "Ag", "Ag", "Ag", "Ag", "Ag", "Ag", "Ag", "Ag", "Ag", "Ag", "Ag", "Ag", "Ag", "Ag", "Ag", "Ag", "Ag", "Ag", "Ag", "Ag", "Ag", "Ag", "Ag", "Ag", "Ag", "Ag", "Ag", "Ag", "Ag", "Ag", "Ag", "Ag", "Ag", "Ag", "Ag", "Ag", "Ag", "Ag", "Ag", "Ag", "Ag", "Ag", "Ti", "Ag", "Ag", "Ag", "Ag", "Ag", "Ag"], "cell": [[8.707596, -2.902532, 0.0], [2.902532, 8.707596, 0.0], [2.322026, 1.161013, 21.199068]], "positions": [[11.027949, 4.086414, 16.878983], [5.213677, 4.16793, 17.160086], [5.301166, 7.010667, 17.151684], [2.247735, 1.177271, 17.16557], [11.042762, 1.113606, 17.161086], [12.46332, 5.512498, 19.149341], [6.67439, 5.545093, 19.214164], [9.597194, 2.667028, 19.152194], [3.800927, 2.617323, 19.143604], [3.742471, 5.564863, 19.143151], [-0.001983, 0.026899, 0.013095], [8.717677, 0.025754, 0.01452], [8.713898, 2.932977, 0.02812], [5.215905, 4.086656, 21.197425], [2.89291, 5.834392, 0.013258], [1.467446, 1.508197, 2.078215], [10.19236, 1.457714, 2.080797], [10.129376, 4.399681, 2.087458], [4.33537, 4.348251, 2.068352], [7.25184, 1.475556, 2.006407], [2.899965, 2.924043, 4.356074], [2.889176, 5.895655, 4.07264], [11.687383, 5.83929, 4.061741], [8.634029, 0.013029, 4.068052], [8.712344, 2.846013, 4.060475], [4.284008, 7.321398, 14.669973], [9.569577, -0.280911, 14.956369], [9.03247, 3.739778, 14.669448], [11.343319, 2.09935, 14.669506], [4.852742, 3.162569, 14.68135], [9.271379, 1.713441, 12.691351], [2.853038, 2.916997, 12.673594], [11.012561, 4.080525, 12.614375], [4.653294, 5.236931, 12.690566], [12.764386, 6.437434, 12.693342], [11.306053, 2.04683, 10.615007], [4.92652, 3.217253, 10.614758], [4.347896, 7.272434, 10.627647], [9.554279, -0.280452, 10.60234], [8.973783, 3.783002, 10.614905], [4.640335, 5.267739, 8.543813], [1.138011, 0.561318, 8.547742], [9.246917, 1.763679, 8.547927], [2.890626, 2.913522, 8.620452], [11.044934, 4.082748, 8.560304], [9.615401, -0.318772, 6.563332], [9.048782, 3.836044, 6.555715], [2.56276, 4.898145, 6.565519], [4.874599, 3.238693, 6.567666], [4.345303, 7.271192, 6.27718], [5.223952, 1.187088, 16.883328], [11.02003, 7.062733, 17.164227], [8.207193, 1.201652, 17.152037], [8.054898, 4.080394, 17.161732], [8.140494, 6.917552, 17.160467], [6.656654, 2.610796, 19.142763], [9.576654, -0.259551, 19.218872], [6.696359, 8.470911, 19.151726], [9.608059, 5.518261, 19.148002], [6.646514, -0.24123, 19.142984], [5.802604, 2.927734, 0.013183], [5.81783, 5.8282, 0.011119], [2.906036, 0.030358, 0.024483], [11.022694, 6.989095, 21.206028], [5.792176, 0.029845, 0.011845], [7.272078, 4.407826, 2.086097], [7.285067, 7.263552, 2.083512], [4.31938, 1.498398, 2.081355], [7.236425, -1.453386, 2.074054], [4.35115, 7.278891, 2.005211], [8.704517, 5.826391, 4.350714], [5.793655, 0.102248, 4.06204], [5.870841, 2.940856, 4.073], [5.72153, 5.821184, 4.058837], [2.911493, -0.046546, 4.069298], [7.186421, 1.524336, 14.672956], [6.667452, 5.535091, 14.9494], [3.236114, 0.828871, 14.679115], [8.456722, 7.906239, 14.669642], [10.66709, 6.061538, 14.677183], [6.370105, 7.525344, 12.689136], [8.660767, 5.822894, 12.674655], [5.207118, 1.185387, 12.620373], [7.569004, -0.566584, 12.689186], [6.947527, 3.536989, 12.691142], [5.505086, -0.863103, 10.614243], [10.722361, 6.117469, 10.614322], [7.24815, 1.469095, 10.628753], [6.659916, 5.528448, 10.601011], [3.175171, 0.870108, 10.614652], [7.523567, -0.538174, 8.544716], [6.960702, 3.463334, 8.545296], [6.345699, 7.54897, 8.544312], [8.69617, 5.813604, 8.606563], [5.239606, 1.16131, 8.558216], [6.717886, 5.464246, 6.550762], [3.221711, 0.931846, 6.566844], [5.446533, -0.910906, 6.553094], [10.679304, 6.159722, 6.556892], [7.247332, 1.464999, 6.27745]]}}, {"cell": "Σ5(100) twist boundary with one Ti", "site": "in place of one Ag, 0.1 Å from site 1, with like sites only 2.71 Å apart, 10 neighbours at 2.67–2.99 Å and the next at 3.48, +1.3 µB", "energy_from_the_grain_eV": 0.057, "dft_version": "0.2.0", "k_mesh": [4, 4, 2], "energy_eV": -755288.7329569289, "stress_GPa": [[1.0758, -0.0312, -0.0277], [-0.0312, 1.1388, -0.0521], [-0.0277, -0.0521, 0.2903]], "total_site_moment_bohr_magnetons": 1.44, "start_made_by": "relaxation in the learned potential PET-OMat", "start_angstrom": {"symbols": ["Ag", "Ag", "Ag", "Ag", "Ag", "Ag", "Ag", "Ag", "Ag", "Ag", "Ag", "Ag", "Ag", "Ag", "Ag", "Ag", "Ag", "Ag", "Ag", "Ag", "Ag", "Ag", "Ag", "Ag", "Ag", "Ag", "Ag", "Ag", "Ag", "Ag", "Ag", "Ag", "Ag", "Ag", "Ag", "Ag", "Ag", "Ag", "Ag", "Ag", "Ag", "Ag", "Ag", "Ag", "Ag", "Ag", "Ag", "Ag", "Ti", "Ag", "Ag", "Ag", "Ag", "Ag", "Ag", "Ag", "Ag", "Ag", "Ag", "Ag", "Ag", "Ag", "Ag", "Ag", "Ag", "Ag", "Ag", "Ag", "Ag", "Ag", "Ag", "Ag", "Ag", "Ag", "Ag", "Ag", "Ag", "Ag", "Ag", "Ag", "Ag", "Ag", "Ag", "Ag", "Ag", "Ag", "Ag", "Ag", "Ag", "Ag", "Ag", "Ag", "Ag", "Ag", "Ag", "Ag", "Ag", "Ag", "Ag", "Ag"], "cell": [[8.707596, -2.902532, 0.0], [2.902532, 8.707596, 0.0], [2.322026, 1.161013, 21.199068]], "positions": [[11.009556, 4.083448, 16.885054], [5.172376, 4.159852, 17.156999], [5.268324, 6.987194, 17.171845], [2.20589, 1.158576, 17.149677], [10.999155, 1.102938, 17.160491], [12.424362, 5.500587, 19.14897], [6.64134, 5.527168, 19.218964], [9.557975, 2.659338, 19.154512], [3.763977, 2.600911, 19.14089], [3.702925, 5.548601, 19.151012], [-0.046121, 0.012019, 0.02311], [8.676195, 0.006173, 0.010205], [8.672839, 2.921399, 0.032288], [5.175587, 4.073739, 21.206114], [2.8528, 5.818464, 0.026146], [1.416182, 1.497389, 2.088742], [10.141969, 1.438297, 2.093649], [10.083991, 4.384525, 2.091071], [4.290427, 4.339669, 2.082256], [7.219047, 1.451326, 2.007401], [2.925159, 2.929087, 4.374858], [2.827481, 5.890492, 4.083631], [11.632595, 5.818773, 4.060127], [8.574925, -0.009121, 4.086766], [8.661111, 2.840079, 4.069343], [4.320918, 7.340123, 14.666094], [9.585071, -0.263109, 14.939448], [9.073721, 3.741239, 14.671381], [11.406813, 2.107322, 14.676457], [4.90857, 3.159565, 14.657], [9.316523, 1.728533, 12.6836], [2.895886, 2.93298, 12.66817], [11.058106, 4.084799, 12.611775], [4.704011, 5.24557, 12.674642], [12.800813, 6.456491, 12.680636], [11.350546, 2.056117, 10.602722], [4.969942, 3.227488, 10.601367], [4.391211, 7.290889, 10.628115], [9.59626, -0.264147, 10.597468], [9.028913, 3.785891, 10.614308], [4.683308, 5.277884, 8.525569], [1.191323, 0.569269, 8.5374], [9.278885, 1.771176, 8.537742], [2.94546, 2.925199, 8.597703], [11.093199, 4.084653, 8.550555], [9.672234, -0.327043, 6.546009], [9.079386, 3.858801, 6.544863], [2.604035, 4.888114, 6.573453], [4.917557, 3.282768, 6.542967], [4.352716, 7.259957, 6.289272], [5.200923, 1.17948, 16.885868], [10.976178, 7.064106, 17.154817], [8.168148, 1.185023, 17.168369], [8.014547, 4.064881, 17.14935], [8.094685, 6.911168, 17.164753], [6.618392, 2.601136, 19.147074], [9.539892, -0.2761, 19.214626], [6.653637, 8.463369, 19.161192], [9.569524, 5.507654, 19.14122], [6.602231, -0.255058, 19.152098], [5.766212, 2.917524, 0.022768], [5.772551, 5.81762, 0.023037], [2.86328, 0.018558, 0.036939], [10.981355, 6.978842, 21.203575], [5.749242, 0.014964, 0.020061], [7.234939, 4.404971, 2.084447], [7.236068, 7.249903, 2.103808], [4.274969, 1.485905, 2.084043], [7.18012, -1.462974, 2.086051], [4.31308, 7.260162, 2.029253], [8.677274, 5.840703, 4.35266], [5.727126, 0.114756, 4.085743], [5.845968, 2.922748, 4.066402], [5.667611, 5.772849, 4.108721], [2.849316, -0.064097, 4.076355], [7.219675, 1.531055, 14.661468], [6.682249, 5.538168, 14.939762], [3.267417, 0.846093, 14.670647], [8.497371, 7.911119, 14.678383], [10.710521, 6.059903, 14.657124], [6.413222, 7.53538, 12.685201], [8.697374, 5.827862, 12.673111], [5.244531, 1.183392, 12.607873], [7.598649, -0.559744, 12.679578], [6.996528, 3.544922, 12.673884], [5.540947, -0.848346, 10.609748], [10.774244, 6.12928, 10.609112], [7.287725, 1.478758, 10.623053], [6.698603, 5.536597, 10.5947], [3.215076, 0.89, 10.609117], [7.581639, -0.513808, 8.544176], [6.988474, 3.469159, 8.524248], [6.379955, 7.582019, 8.545295], [8.742647, 5.824516, 8.616015], [5.282402, 1.202256, 8.529628], [6.756385, 5.494431, 6.565953], [3.304441, 0.95851, 6.536632], [5.51082, -0.892956, 6.57796], [10.713182, 6.176989, 6.566635], [7.241284, 1.506892, 6.292134]]}, "relaxed_by_dft_angstrom": {"symbols": ["Ag", "Ag", "Ag", "Ag", "Ag", "Ag", "Ag", "Ag", "Ag", "Ag", "Ag", "Ag", "Ag", "Ag", "Ag", "Ag", "Ag", "Ag", "Ag", "Ag", "Ag", "Ag", "Ag", "Ag", "Ag", "Ag", "Ag", "Ag", "Ag", "Ag", "Ag", "Ag", "Ag", "Ag", "Ag", "Ag", "Ag", "Ag", "Ag", "Ag", "Ag", "Ag", "Ag", "Ag", "Ag", "Ag", "Ag", "Ag", "Ti", "Ag", "Ag", "Ag", "Ag", "Ag", "Ag", "Ag", "Ag", "Ag", "Ag", "Ag", "Ag", "Ag", "Ag", "Ag", "Ag", "Ag", "Ag", "Ag", "Ag", "Ag", "Ag", "Ag", "Ag", "Ag", "Ag", "Ag", "Ag", "Ag", "Ag", "Ag", "Ag", "Ag", "Ag", "Ag", "Ag", "Ag", "Ag", "Ag", "Ag", "Ag", "Ag", "Ag", "Ag", "Ag", "Ag", "Ag", "Ag", "Ag", "Ag", "Ag"], "cell": [[8.707596, -2.902532, 0.0], [2.902532, 8.707596, 0.0], [2.322026, 1.161013, 21.199068]], "positions": [[11.007487, 4.083635, 16.878029], [5.168205, 4.158841, 17.156739], [5.263953, 6.990582, 17.173158], [2.210243, 1.16062, 17.149036], [10.995002, 1.109861, 17.162428], [12.421717, 5.503143, 19.145414], [6.639168, 5.525504, 19.21999], [9.555594, 2.658756, 19.154162], [3.761105, 2.602523, 19.135965], [3.702853, 5.550691, 19.149479], [-0.043837, 0.009288, 0.017825], [8.677083, 0.002287, 0.004885], [8.675537, 2.920614, 0.024821], [5.171627, 4.073249, 21.205301], [2.854832, 5.822269, 0.018871], [1.414868, 1.491496, 2.084873], [10.140675, 1.439651, 2.086739], [10.09214, 4.381008, 2.087042], [4.292917, 4.339307, 2.068848], [7.227422, 1.445177, 1.997896], [2.889922, 2.91414, 4.339641], [2.847448, 5.880027, 4.073094], [11.635259, 5.81784, 4.062789], [8.581413, -0.008056, 4.087027], [8.671642, 2.844827, 4.074114], [4.324914, 7.34066, 14.671994], [9.583474, -0.263225, 14.950271], [9.070091, 3.744229, 14.674885], [11.404726, 2.104667, 14.680778], [4.909999, 3.163342, 14.662463], [9.316574, 1.727851, 12.690442], [2.898202, 2.930537, 12.67305], [11.057111, 4.085171, 12.618996], [4.702253, 5.248258, 12.681976], [12.798466, 6.455352, 12.691204], [11.345967, 2.056568, 10.614216], [4.97001, 3.230071, 10.610042], [4.388905, 7.292113, 10.636838], [9.598959, -0.267355, 10.60581], [9.02345, 3.783875, 10.621194], [4.670872, 5.286102, 8.537927], [1.193934, 0.565897, 8.543672], [9.27193, 1.767654, 8.545667], [2.948039, 2.929812, 8.60378], [11.08611, 4.082519, 8.558825], [9.671722, -0.336659, 6.547779], [9.060631, 3.864777, 6.551308], [2.561522, 4.898866, 6.56618], [4.913615, 3.328655, 6.481413], [4.346049, 7.251405, 6.286081], [5.203275, 1.180316, 16.878384], [10.974204, 7.059476, 17.153786], [8.162757, 1.185775, 17.169478], [8.015679, 4.063565, 17.146959], [8.094058, 6.914218, 17.165408], [6.614798, 2.602857, 19.145399], [9.537686, -0.278681, 19.214629], [6.654626, 8.463615, 19.157395], [9.566771, 5.506261, 19.13796], [6.604975, -0.255048, 19.14791], [5.765559, 2.914594, 0.019693], [5.775674, 5.815783, 0.015134], [2.862902, 0.017024, 0.028804], [10.981806, 6.977203, 21.200481], [5.749103, 0.015273, 0.013891], [7.242421, 4.399176, 2.075138], [7.237668, 7.244325, 2.096071], [4.272621, 1.476289, 2.075335], [7.184072, -1.466826, 2.078835], [4.321269, 7.260025, 2.022542], [8.681653, 5.836027, 4.354655], [5.733664, 0.095173, 4.079553], [5.845449, 2.897947, 4.019459], [5.686243, 5.75492, 4.10817], [2.854926, -0.073405, 4.078194], [7.225515, 1.531029, 14.666714], [6.682003, 5.542446, 14.952238], [3.265679, 0.849081, 14.676015], [8.497417, 7.908022, 14.683063], [10.709503, 6.062186, 14.663333], [6.414659, 7.537851, 12.692149], [8.696267, 5.826776, 12.679616], [5.247824, 1.184747, 12.614535], [7.598606, -0.558724, 12.685976], [6.993506, 3.545192, 12.680885], [5.543902, -0.844979, 10.617094], [10.771995, 6.128048, 10.620868], [7.288939, 1.479023, 10.627941], [6.697095, 5.541515, 10.604252], [3.216851, 0.889272, 10.618027], [7.585144, -0.520311, 8.553058], [6.980073, 3.482167, 8.529279], [6.385025, 7.58944, 8.555785], [8.743257, 5.827806, 8.627205], [5.286931, 1.211405, 8.536561], [6.760088, 5.542459, 6.578263], [3.303338, 0.953331, 6.536835], [5.525663, -0.875388, 6.583647], [10.717355, 6.171393, 6.568027], [7.265807, 1.493899, 6.287917]]}}], "run_times": ["r²SCAN equation of state in the DFT code (1 atoms): 14 s on 16 vCPUs (Intel Xeon).", "vibrations with the learned potential PET-OMat (108 atoms): 63 s on 16 vCPUs (Intel Xeon).", "search for sites, and vibrations, with the learned potential PET-OMat, 4 runs (88 to 108 atoms): 130 to 280 s each on 16 vCPUs (AMD EPYC, Intel Xeon).", "r²SCAN relaxation, 4 runs (88 to 108 atoms): 119 to 204 s each on 16 vCPUs (AMD EPYC, Intel Xeon).", "r²SCAN relaxation, 11 runs (88 to 108 atoms): 910 to 2,813 s each on 60 vCPUs (AMD EPYC, Intel Xeon).", "search for the boundary's structure with the learned potential PET-OMat, 3 runs (88 to 100 atoms): 48 to 56 s each on 16 vCPUs (Intel Xeon)."]}